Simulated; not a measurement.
{"material": "Re in Pd at 450 K", "family": "solutes at the grain boundaries of liners, plugs and other chip metals", "design": {"metal": "Pd", "solute": "Re", "kelvin": 450}, "subject": "A solute's segregation to high-angle grain boundaries of a metal", "method": "The DFT code: r²SCAN with PAW at 420 eV and Gaussian smearing of 0.2 eV, extrapolated to none, with spin where the host is Co, and a starting spin on solutes that may keep one. One solute lies in a crystal of 96 to 128 atoms, or at one of three high-angle boundaries in a periodic bicrystal of 80 to 112. The learned potential PET-OMat (or PET-MAD, for Ti, and for O and F in Co, Mo and W) picks up to four sites at each, and DFT relaxes them. The boundaries' widths, the harmonic vibrations and the thermal expansion come from such a potential. White and Coghlan's isotherm combines the sites. Each energy is corrected, from DFT's stress, for the strain that the cell would release if the grain could swell or the boundary widen. The boundary's stiffness is the potential's.", "check_against_measurements": {"summary": "No usable free energy of one solute was found measured in any of these metals, so the checks are on others. On fourteen pairs in Cu, Ni, Al, Pt and Nb, the change between two solutes was 0.28 eV off, against 0.46 for predicting no change, and on ten in Fe it was 0.55 against 0.35, mostly since P and S were 1.1 and 0.7 eV too strong, with nearly every large change in the right direction. The measured values were about 0.6 of ours, so the error grows with the strength. Four pairs in hcp metals were checked, which is too few for a verdict. Ca and Y in Mg (−0.37 and −0.25 eV) were near the −0.32 and −0.27 that we derived from single boundaries' profiles (Mouhib 2024, whose own value from the peak is about −0.16, and Robson 2016). Co and Cr in Zr were too strong by 1.2 and 0.5 eV, against tracer diffusion's −0.07 and 0 (Corvalán Moya 2007), and the cause is unchecked. In an as-grown Ru film, which needn't be at equilibrium, one impurity that segregates in our calculation wasn't enriched at the boundaries (Wang and co-workers). Nothing checks the deepest site or the added volume, and the clean boundaries' energies, which the reports print, failed a check against hot metals, by threefold in W and Mo.", "properties": {"free energy of segregation to the boundaries": {"bar": "unchecked", "least_change_taken_as_resolved": "0.7 eV"}}, "failed": {"a clean boundary's energy": "an error in a change of 0.60 in the logarithm, against a bar of 0.30 and 0.50 for predicting no change"}}, "limits": "Three ordered boundaries stand for a polycrystal's. The sites fill independently, so solutes neither attract nor repel one another, beyond their own images 5 to 10 Å away. Whether the solute would dissolve or precipitate isn't tested. A site is set aside if the boundary rebuilds around it and stays so without the solute. In the small cell one grain can slide about 1 Å towards a solute. Such sites are kept, and their number is rough. A solute with no preference comes out near −0.05 eV, since the sites that are counted can make several monolayers. The boundaries in Ti, hcp Co and Au include twins or other boundaries of low energy, since some that are more general rebuild in the potential. r²SCAN in the DFT code gives hcp Co a fault of −75 mJ/m², against a measured 27 (Korner 1983), and magnetises Pd, which is held nonmagnetic here. The causes are unchecked. A solute with spin starts from one state in each cell, and no lower one is sought. In test cells of non-magnetic metals, of which only Cu's had a grain boundary, other starts lowered none by more than 0.13 eV, except Co in Au (0.7 eV). At the twist boundaries of Ti and hcp Co, the k-mesh lacks some of the cell's symmetry along its long axis, which the DFT code may warn of. The effect wasn't measured.", "values": [{"property": "volume that one dissolved atom adds", "value": -1.71, "unit": "Å³"}, {"property": "free energy of segregation to the boundaries", "value": -0.464, "unit": "eV"}, {"property": "segregation energy at the deepest site that was calculated", "value": -0.755, "unit": "eV"}], "free_energy_of_segregation_eV_by_kelvin": {"400": -0.481, "500": -0.452, "600": -0.44, "700": -0.438, "800": -0.443, "900": -0.453}, "report": "Pd is fcc here, with a = 3.908 Å and a bulk modulus of 184 GPa.\nIn the grain, Re (in place of one Pd, 12 neighbours at 2.71 Å and the next at 3.92) changes the volume by -1.71 Å³, or -11% of one Pd atom's. The learned potential PET-OMat relaxed that cell, and r²SCAN's forces on it were too small to ask for a further step.\nThe energy to move one Re from the grain to each site, without vibrations, so that a negative one attracts it. The learned potential PET-OMat picked and first relaxed these sites, and r²SCAN in the DFT code relaxed them further wherever its forces asked for that. A site's number names a place in that clean boundary, and is the same for every solute in this metal. Its count can take in other sites that are nearly alike.\n  Σ5(210) tilt, clean 0.96 J/m² at 0 K:\n    -0.75 eV, counted as 5.9 sites/nm² (in place of one Pd, 0.4 Å from site 1, 9 neighbours at 2.41–2.57 Å and the next at 3.59)\n    -0.65 eV, counted as 5.9 sites/nm² (in place of one Pd, 0.5 Å from site 2, 9 neighbours at 2.41–2.59 Å and the next at 3.61)\n    -0.27 eV, counted as 5.9 sites/nm² (interstitial, 9 neighbours at 2.39–2.63 Å and the next at 3.23)\n  Σ9(221) tilt, clean 0.80 J/m² at 0 K:\n    -0.22 eV, counted as 8.7 sites/nm² (in place of one Pd, 0.1 Å from site 1, with like sites only 2.76 Å apart, 10 neighbours at 2.46–2.75 Å and the next at 3.83)\n    +0.06 eV, counted as 8.7 sites/nm² (in place of one Pd, 0.0 Å from site 9, with like sites only 2.75 Å apart, 12 neighbours at 2.67–2.77 Å and the next at 3.87)\n    +0.13 eV, counted as 8.7 sites/nm² (in place of one Pd, 0.0 Å from site 10, with like sites only 2.76 Å apart, 12 neighbours at 2.66–2.74 Å and the next at 3.87)\n  Σ5(100) twist, clean 0.73 J/m² at 0 K:\n    -0.15 eV, counted as 21.0 sites/nm² (in place of one Pd, 0.5 Å from site 1, with like sites only 2.55 Å apart, 9 neighbours at 2.45–2.58 Å and the next at 3.52)\n    +0.02 eV, counted as 21.0 sites/nm² (in place of one Pd, 0.0 Å from site 3, with like sites only 2.72 Å apart, 12 neighbours at 2.65–2.82 Å and the next at 3.91)\n    +0.07 eV, counted as 5.2 sites/nm² (in place of one Pd, 0.0 Å from site 4, 12 neighbours at 2.68–2.74 Å and the next at 3.86)\n    +0.22 eV, counted as 10.5 sites/nm² (interstitial, with like sites only 2.65 Å apart, 9 neighbours at 2.41–2.54 Å and the next at 3.44)\nTo the three boundaries together, at 450 K and a quarter of a monolayer, the free energy of segregation is -0.46 eV. It would be -0.50 without the vibrations and thermal expansion, which are the learned potential's, on the structures that it relaxed.", "cells": [{"cell": "clean grain", "k_mesh": [6, 6, 6], "energy_eV": -754458.8097940629, "stress_GPa": [[-0.1881, 0.0, 0.0], [0.0, -0.1881, -0.0], [0.0, -0.0, -0.1881]], "total_site_moment_bohr_magnetons": 0.0, "start_made_by": "the ideal lattice", "start_angstrom": {"symbols": ["Pd", "Pd", "Pd", "Pd", "Pd", "Pd", "Pd", "Pd", "Pd", "Pd", "Pd", "Pd", "Pd", "Pd", "Pd", "Pd", "Pd", "Pd", "Pd", "Pd", "Pd", "Pd", "Pd", "Pd", "Pd", "Pd", "Pd", "Pd", "Pd", "Pd", "Pd", "Pd", "Pd", "Pd", "Pd", "Pd", "Pd", "Pd", "Pd", "Pd", "Pd", "Pd", "Pd", "Pd", "Pd", "Pd", "Pd", "Pd", "Pd", "Pd", "Pd", "Pd", "Pd", "Pd", "Pd", "Pd", "Pd", "Pd", "Pd", "Pd", "Pd", "Pd", "Pd", "Pd", "Pd", "Pd", "Pd", "Pd", "Pd", "Pd", "Pd", "Pd", "Pd", "Pd", "Pd", "Pd", "Pd", "Pd", "Pd", "Pd", "Pd", "Pd", "Pd", "Pd", "Pd", "Pd", "Pd", "Pd", "Pd", "Pd", "Pd", "Pd", "Pd", "Pd", "Pd", "Pd", "Pd", "Pd", "Pd", "Pd", "Pd", "Pd", "Pd", "Pd", "Pd", "Pd", "Pd", "Pd"], "cell": [[11.7243, 0.0, 0.0], [0.0, 11.7243, 0.0], [0.0, 0.0, 11.7243]], "positions": [[0.0, 0.0, 0.0], [0.0, 1.95405, 1.95405], [1.95405, 0.0, 1.95405], [1.95405, 1.95405, 0.0], [0.0, 0.0, 3.9081], [0.0, 1.95405, 5.86215], [1.95405, 0.0, 5.86215], [1.95405, 1.95405, 3.9081], [0.0, 0.0, 7.8162], [0.0, 1.95405, 9.77025], [1.95405, 0.0, 9.77025], [1.95405, 1.95405, 7.8162], [0.0, 3.9081, 0.0], [0.0, 5.86215, 1.95405], [1.95405, 3.9081, 1.95405], [1.95405, 5.86215, 0.0], [0.0, 3.9081, 3.9081], [0.0, 5.86215, 5.86215], [1.95405, 3.9081, 5.86215], [1.95405, 5.86215, 3.9081], [0.0, 3.9081, 7.8162], [0.0, 5.86215, 9.77025], [1.95405, 3.9081, 9.77025], [1.95405, 5.86215, 7.8162], [0.0, 7.8162, 0.0], [0.0, 9.77025, 1.95405], [1.95405, 7.8162, 1.95405], [1.95405, 9.77025, 0.0], [0.0, 7.8162, 3.9081], [0.0, 9.77025, 5.86215], [1.95405, 7.8162, 5.86215], [1.95405, 9.77025, 3.9081], [0.0, 7.8162, 7.8162], [0.0, 9.77025, 9.77025], [1.95405, 7.8162, 9.77025], [1.95405, 9.77025, 7.8162], [3.9081, 0.0, 0.0], [3.9081, 1.95405, 1.95405], [5.86215, 0.0, 1.95405], [5.86215, 1.95405, 0.0], [3.9081, 0.0, 3.9081], [3.9081, 1.95405, 5.86215], [5.86215, 0.0, 5.86215], [5.86215, 1.95405, 3.9081], [3.9081, 0.0, 7.8162], [3.9081, 1.95405, 9.77025], [5.86215, 0.0, 9.77025], [5.86215, 1.95405, 7.8162], [3.9081, 3.9081, 0.0], [3.9081, 5.86215, 1.95405], [5.86215, 3.9081, 1.95405], [5.86215, 5.86215, 0.0], [3.9081, 3.9081, 3.9081], [3.9081, 5.86215, 5.86215], [5.86215, 3.9081, 5.86215], [5.86215, 5.86215, 3.9081], [3.9081, 3.9081, 7.8162], [3.9081, 5.86215, 9.77025], [5.86215, 3.9081, 9.77025], [5.86215, 5.86215, 7.8162], [3.9081, 7.8162, 0.0], [3.9081, 9.77025, 1.95405], [5.86215, 7.8162, 1.95405], [5.86215, 9.77025, 0.0], [3.9081, 7.8162, 3.9081], [3.9081, 9.77025, 5.86215], [5.86215, 7.8162, 5.86215], [5.86215, 9.77025, 3.9081], [3.9081, 7.8162, 7.8162], [3.9081, 9.77025, 9.77025], [5.86215, 7.8162, 9.77025], [5.86215, 9.77025, 7.8162], [7.8162, 0.0, 0.0], [7.8162, 1.95405, 1.95405], [9.77025, 0.0, 1.95405], [9.77025, 1.95405, 0.0], [7.8162, 0.0, 3.9081], [7.8162, 1.95405, 5.86215], [9.77025, 0.0, 5.86215], [9.77025, 1.95405, 3.9081], [7.8162, 0.0, 7.8162], [7.8162, 1.95405, 9.77025], [9.77025, 0.0, 9.77025], [9.77025, 1.95405, 7.8162], [7.8162, 3.9081, 0.0], [7.8162, 5.86215, 1.95405], [9.77025, 3.9081, 1.95405], [9.77025, 5.86215, 0.0], [7.8162, 3.9081, 3.9081], [7.8162, 5.86215, 5.86215], [9.77025, 3.9081, 5.86215], [9.77025, 5.86215, 3.9081], [7.8162, 3.9081, 7.8162], [7.8162, 5.86215, 9.77025], [9.77025, 3.9081, 9.77025], [9.77025, 5.86215, 7.8162], [7.8162, 7.8162, 0.0], [7.8162, 9.77025, 1.95405], [9.77025, 7.8162, 1.95405], [9.77025, 9.77025, 0.0], [7.8162, 7.8162, 3.9081], [7.8162, 9.77025, 5.86215], [9.77025, 7.8162, 5.86215], [9.77025, 9.77025, 3.9081], [7.8162, 7.8162, 7.8162], [7.8162, 9.77025, 9.77025], [9.77025, 7.8162, 9.77025], [9.77025, 9.77025, 7.8162]]}, "relaxed_by_dft_angstrom": {"symbols": ["Pd", "Pd", "Pd", "Pd", "Pd", "Pd", "Pd", "Pd", "Pd", "Pd", "Pd", "Pd", "Pd", "Pd", "Pd", "Pd", "Pd", "Pd", "Pd", "Pd", "Pd", "Pd", "Pd", "Pd", "Pd", "Pd", "Pd", "Pd", "Pd", "Pd", "Pd", "Pd", "Pd", "Pd", "Pd", "Pd", "Pd", "Pd", "Pd", "Pd", "Pd", "Pd", "Pd", "Pd", "Pd", "Pd", "Pd", "Pd", "Pd", "Pd", "Pd", "Pd", "Pd", "Pd", "Pd", "Pd", "Pd", "Pd", "Pd", "Pd", "Pd", "Pd", "Pd", "Pd", "Pd", "Pd", "Pd", "Pd", "Pd", "Pd", "Pd", "Pd", "Pd", "Pd", "Pd", "Pd", "Pd", "Pd", "Pd", "Pd", "Pd", "Pd", "Pd", "Pd", "Pd", "Pd", "Pd", "Pd", "Pd", "Pd", "Pd", "Pd", "Pd", "Pd", "Pd", "Pd", "Pd", "Pd", "Pd", "Pd", "Pd", "Pd", "Pd", "Pd", "Pd", "Pd", "Pd", "Pd"], "cell": [[11.7243, 0.0, 0.0], [0.0, 11.7243, 0.0], [0.0, 0.0, 11.7243]], "positions": [[0.0, 0.0, 0.0], [0.0, 1.95405, 1.95405], [1.95405, 0.0, 1.95405], [1.95405, 1.95405, 0.0], [0.0, 0.0, 3.9081], [0.0, 1.95405, 5.86215], [1.95405, 0.0, 5.86215], [1.95405, 1.95405, 3.9081], [0.0, 0.0, 7.8162], [0.0, 1.95405, 9.77025], [1.95405, 0.0, 9.77025], [1.95405, 1.95405, 7.8162], [0.0, 3.9081, 0.0], [0.0, 5.86215, 1.95405], [1.95405, 3.9081, 1.95405], [1.95405, 5.86215, 0.0], [0.0, 3.9081, 3.9081], [0.0, 5.86215, 5.86215], [1.95405, 3.9081, 5.86215], [1.95405, 5.86215, 3.9081], [0.0, 3.9081, 7.8162], [0.0, 5.86215, 9.77025], [1.95405, 3.9081, 9.77025], [1.95405, 5.86215, 7.8162], [0.0, 7.8162, 0.0], [0.0, 9.77025, 1.95405], [1.95405, 7.8162, 1.95405], [1.95405, 9.77025, 0.0], [0.0, 7.8162, 3.9081], [0.0, 9.77025, 5.86215], [1.95405, 7.8162, 5.86215], [1.95405, 9.77025, 3.9081], [0.0, 7.8162, 7.8162], [0.0, 9.77025, 9.77025], [1.95405, 7.8162, 9.77025], [1.95405, 9.77025, 7.8162], [3.9081, 0.0, 0.0], [3.9081, 1.95405, 1.95405], [5.86215, 0.0, 1.95405], [5.86215, 1.95405, 0.0], [3.9081, 0.0, 3.9081], [3.9081, 1.95405, 5.86215], [5.86215, 0.0, 5.86215], [5.86215, 1.95405, 3.9081], [3.9081, 0.0, 7.8162], [3.9081, 1.95405, 9.77025], [5.86215, 0.0, 9.77025], [5.86215, 1.95405, 7.8162], [3.9081, 3.9081, 0.0], [3.9081, 5.86215, 1.95405], [5.86215, 3.9081, 1.95405], [5.86215, 5.86215, 0.0], [3.9081, 3.9081, 3.9081], [3.9081, 5.86215, 5.86215], [5.86215, 3.9081, 5.86215], [5.86215, 5.86215, 3.9081], [3.9081, 3.9081, 7.8162], [3.9081, 5.86215, 9.77025], [5.86215, 3.9081, 9.77025], [5.86215, 5.86215, 7.8162], [3.9081, 7.8162, 0.0], [3.9081, 9.77025, 1.95405], [5.86215, 7.8162, 1.95405], [5.86215, 9.77025, 0.0], [3.9081, 7.8162, 3.9081], [3.9081, 9.77025, 5.86215], [5.86215, 7.8162, 5.86215], [5.86215, 9.77025, 3.9081], [3.9081, 7.8162, 7.8162], [3.9081, 9.77025, 9.77025], [5.86215, 7.8162, 9.77025], [5.86215, 9.77025, 7.8162], [7.8162, 0.0, 0.0], [7.8162, 1.95405, 1.95405], [9.77025, 0.0, 1.95405], [9.77025, 1.95405, 0.0], [7.8162, 0.0, 3.9081], [7.8162, 1.95405, 5.86215], [9.77025, 0.0, 5.86215], [9.77025, 1.95405, 3.9081], [7.8162, 0.0, 7.8162], [7.8162, 1.95405, 9.77025], [9.77025, 0.0, 9.77025], [9.77025, 1.95405, 7.8162], [7.8162, 3.9081, 0.0], [7.8162, 5.86215, 1.95405], [9.77025, 3.9081, 1.95405], [9.77025, 5.86215, 0.0], [7.8162, 3.9081, 3.9081], [7.8162, 5.86215, 5.86215], [9.77025, 3.9081, 5.86215], [9.77025, 5.86215, 3.9081], [7.8162, 3.9081, 7.8162], [7.8162, 5.86215, 9.77025], [9.77025, 3.9081, 9.77025], [9.77025, 5.86215, 7.8162], [7.8162, 7.8162, 0.0], [7.8162, 9.77025, 1.95405], [9.77025, 7.8162, 1.95405], [9.77025, 9.77025, 0.0], [7.8162, 7.8162, 3.9081], [7.8162, 9.77025, 5.86215], [9.77025, 7.8162, 5.86215], [9.77025, 9.77025, 3.9081], [7.8162, 7.8162, 7.8162], [7.8162, 9.77025, 9.77025], [9.77025, 7.8162, 9.77025], [9.77025, 9.77025, 7.8162]]}}, {"cell": "grain with one Re", "site": "in place of one Pd, 12 neighbours at 2.71 Å and the next at 3.92", "energy_from_the_grain_eV": 0.0, "k_mesh": [6, 6, 6], "energy_eV": -758354.161096298, "stress_GPa": [[0.0077, -0.0, -0.0], [-0.0, 0.0077, -0.0], [-0.0, -0.0, 0.0077]], "total_site_moment_bohr_magnetons": 0.0, "start_made_by": "relaxation in the learned potential PET-OMat", "start_angstrom": {"symbols": ["Re", "Pd", "Pd", "Pd", "Pd", "Pd", "Pd", "Pd", "Pd", "Pd", "Pd", "Pd", "Pd", "Pd", "Pd", "Pd", "Pd", "Pd", "Pd", "Pd", "Pd", "Pd", "Pd", "Pd", "Pd", "Pd", "Pd", "Pd", "Pd", "Pd", "Pd", "Pd", "Pd", "Pd", "Pd", "Pd", "Pd", "Pd", "Pd", "Pd", "Pd", "Pd", "Pd", "Pd", "Pd", "Pd", "Pd", "Pd", "Pd", "Pd", "Pd", "Pd", "Pd", "Pd", "Pd", "Pd", "Pd", "Pd", "Pd", "Pd", "Pd", "Pd", "Pd", "Pd", "Pd", "Pd", "Pd", "Pd", "Pd", "Pd", "Pd", "Pd", "Pd", "Pd", "Pd", "Pd", "Pd", "Pd", "Pd", "Pd", "Pd", "Pd", "Pd", "Pd", "Pd", "Pd", "Pd", "Pd", "Pd", "Pd", "Pd", "Pd", "Pd", "Pd", "Pd", "Pd", "Pd", "Pd", "Pd", "Pd", "Pd", "Pd", "Pd", "Pd", "Pd", "Pd", "Pd", "Pd"], "cell": [[11.7243, 0.0, 0.0], [0.0, 11.7243, 0.0], [0.0, 0.0, 11.7243]], "positions": [[0.001142, 0.002503, 0.005775], [0.001142, 1.91878, 1.922053], [1.917419, 0.002503, 1.922053], [1.917419, 1.91878, 0.005775], [0.001142, 0.002503, 3.925368], [0.001142, 1.958684, 5.867925], [1.957323, 0.002503, 5.867925], [1.950581, 1.951943, 3.908083], [0.001142, 0.002503, 7.810483], [0.001142, 1.91878, 9.813798], [1.917419, 0.002503, 9.813798], [1.950581, 1.951943, 7.827768], [0.001142, 3.922096, 0.005775], [0.001142, 5.864653, 1.961957], [1.950581, 3.904811, 1.955215], [1.957323, 5.864653, 0.005775], [0.001142, 3.89856, 3.901832], [0.001142, 5.864653, 5.867925], [1.951059, 3.909264, 5.867925], [1.951059, 5.864653, 3.912536], [0.001142, 3.89856, 7.834019], [0.001142, 5.864653, 9.773894], [1.950581, 3.904811, 9.780636], [1.951059, 5.864653, 7.823314], [0.001142, 7.807211, 0.005775], [0.001142, 9.810526, 1.922053], [1.950581, 7.824495, 1.955215], [1.917419, 9.810526, 0.005775], [0.001142, 7.830747, 3.901832], [0.001142, 9.770622, 5.867925], [1.951059, 7.820042, 5.867925], [1.950581, 9.777363, 3.908083], [0.001142, 7.830747, 7.834019], [0.001142, 9.810526, 9.813798], [1.950581, 7.824495, 9.780636], [1.950581, 9.777363, 7.827768], [3.920734, 0.002503, 0.005775], [3.903449, 1.951943, 1.955215], [5.863292, 0.002503, 1.961957], [5.863292, 1.958684, 0.005775], [3.897198, 0.002503, 3.901832], [3.907902, 1.952421, 5.867925], [5.863292, 0.002503, 5.867925], [5.863292, 1.952421, 3.912536], [3.897198, 0.002503, 7.834019], [3.903449, 1.951943, 9.780636], [5.863292, 0.002503, 9.773894], [5.863292, 1.952421, 7.823314], [3.897198, 3.89856, 0.005775], [3.907902, 5.864653, 1.955693], [5.863292, 3.909264, 1.955693], [5.863292, 5.864653, 0.005775], [3.905777, 3.907138, 3.91041], [3.906784, 5.864653, 5.867925], [5.863292, 3.908145, 5.867925], [5.863292, 5.864653, 3.911417], [3.905777, 3.907138, 7.82544], [3.907902, 5.864653, 9.780157], [5.863292, 3.909264, 9.780157], [5.863292, 5.864653, 7.824433], [3.897198, 7.830747, 0.005775], [3.903449, 9.777363, 1.955215], [5.863292, 7.820042, 1.955693], [5.863292, 9.770622, 0.005775], [3.905777, 7.822168, 3.91041], [3.907902, 9.776885, 5.867925], [5.863292, 7.821161, 5.867925], [5.863292, 9.776885, 3.912536], [3.905777, 7.822168, 7.82544], [3.903449, 9.777363, 9.780636], [5.863292, 7.820042, 9.780157], [5.863292, 9.776885, 7.823314], [7.805849, 0.002503, 0.005775], [7.823134, 1.951943, 1.955215], [9.809164, 0.002503, 1.922053], [9.809164, 1.91878, 0.005775], [7.829385, 0.002503, 3.901832], [7.818681, 1.952421, 5.867925], [9.76926, 0.002503, 5.867925], [9.776002, 1.951943, 3.908083], [7.829385, 0.002503, 7.834019], [7.823134, 1.951943, 9.780636], [9.809164, 0.002503, 9.813798], [9.776002, 1.951943, 7.827768], [7.829385, 3.89856, 0.005775], [7.818681, 5.864653, 1.955693], [9.776002, 3.904811, 1.955215], [9.76926, 5.864653, 0.005775], [7.820806, 3.907138, 3.91041], [7.819799, 5.864653, 5.867925], [9.775524, 3.909264, 5.867925], [9.775524, 5.864653, 3.912536], [7.820806, 3.907138, 7.82544], [7.818681, 5.864653, 9.780157], [9.776002, 3.904811, 9.780636], [9.775524, 5.864653, 7.823314], [7.829385, 7.830747, 0.005775], [7.823134, 9.777363, 1.955215], [9.776002, 7.824495, 1.955215], [9.809164, 9.810526, 0.005775], [7.820806, 7.822168, 3.91041], [7.818681, 9.776885, 5.867925], [9.775524, 7.820042, 5.867925], [9.776002, 9.777363, 3.908083], [7.820806, 7.822168, 7.82544], [7.823134, 9.777363, 9.780636], [9.776002, 7.824495, 9.780636], [9.776002, 9.777363, 7.827768]]}, "relaxed_by_dft_angstrom": {"symbols": ["Re", "Pd", "Pd", "Pd", "Pd", "Pd", "Pd", "Pd", "Pd", "Pd", "Pd", "Pd", "Pd", "Pd", "Pd", "Pd", "Pd", "Pd", "Pd", "Pd", "Pd", "Pd", "Pd", "Pd", "Pd", "Pd", "Pd", "Pd", "Pd", "Pd", "Pd", "Pd", "Pd", "Pd", "Pd", "Pd", "Pd", "Pd", "Pd", "Pd", "Pd", "Pd", "Pd", "Pd", "Pd", "Pd", "Pd", "Pd", "Pd", "Pd", "Pd", "Pd", "Pd", "Pd", "Pd", "Pd", "Pd", "Pd", "Pd", "Pd", "Pd", "Pd", "Pd", "Pd", "Pd", "Pd", "Pd", "Pd", "Pd", "Pd", "Pd", "Pd", "Pd", "Pd", "Pd", "Pd", "Pd", "Pd", "Pd", "Pd", "Pd", "Pd", "Pd", "Pd", "Pd", "Pd", "Pd", "Pd", "Pd", "Pd", "Pd", "Pd", "Pd", "Pd", "Pd", "Pd", "Pd", "Pd", "Pd", "Pd", "Pd", "Pd", "Pd", "Pd", "Pd", "Pd", "Pd", "Pd"], "cell": [[11.7243, 0.0, 0.0], [0.0, 11.7243, 0.0], [0.0, 0.0, 11.7243]], "positions": [[0.001142, 0.002503, 0.005775], [0.001142, 1.91878, 1.922053], [1.917419, 0.002503, 1.922053], [1.917419, 1.91878, 0.005775], [0.001142, 0.002503, 3.925368], [0.001142, 1.958684, 5.867925], [1.957323, 0.002503, 5.867925], [1.950581, 1.951943, 3.908083], [0.001142, 0.002503, 7.810483], [0.001142, 1.91878, 9.813798], [1.917419, 0.002503, 9.813798], [1.950581, 1.951943, 7.827768], [0.001142, 3.922096, 0.005775], [0.001142, 5.864653, 1.961957], [1.950581, 3.904811, 1.955215], [1.957323, 5.864653, 0.005775], [0.001142, 3.89856, 3.901832], [0.001142, 5.864653, 5.867925], [1.951059, 3.909264, 5.867925], [1.951059, 5.864653, 3.912536], [0.001142, 3.89856, 7.834019], [0.001142, 5.864653, 9.773894], [1.950581, 3.904811, 9.780636], [1.951059, 5.864653, 7.823314], [0.001142, 7.807211, 0.005775], [0.001142, 9.810526, 1.922053], [1.950581, 7.824495, 1.955215], [1.917419, 9.810526, 0.005775], [0.001142, 7.830747, 3.901832], [0.001142, 9.770622, 5.867925], [1.951059, 7.820042, 5.867925], [1.950581, 9.777363, 3.908083], [0.001142, 7.830747, 7.834019], [0.001142, 9.810526, 9.813798], [1.950581, 7.824495, 9.780636], [1.950581, 9.777363, 7.827768], [3.920734, 0.002503, 0.005775], [3.903449, 1.951943, 1.955215], [5.863292, 0.002503, 1.961957], [5.863292, 1.958684, 0.005775], [3.897198, 0.002503, 3.901832], [3.907903, 1.952421, 5.867925], [5.863292, 0.002503, 5.867925], [5.863292, 1.952421, 3.912536], [3.897198, 0.002503, 7.834019], [3.903449, 1.951943, 9.780636], [5.863292, 0.002503, 9.773894], [5.863292, 1.952421, 7.823314], [3.897198, 3.89856, 0.005775], [3.907903, 5.864653, 1.955693], [5.863292, 3.909264, 1.955693], [5.863292, 5.864653, 0.005775], [3.905777, 3.907138, 3.91041], [3.906784, 5.864653, 5.867925], [5.863292, 3.908145, 5.867925], [5.863292, 5.864653, 3.911417], [3.905777, 3.907138, 7.82544], [3.907903, 5.864653, 9.780157], [5.863292, 3.909264, 9.780157], [5.863292, 5.864653, 7.824433], [3.897198, 7.830747, 0.005775], [3.903449, 9.777363, 1.955215], [5.863292, 7.820042, 1.955693], [5.863292, 9.770622, 0.005775], [3.905777, 7.822168, 3.91041], [3.907903, 9.776885, 5.867925], [5.863292, 7.821161, 5.867925], [5.863292, 9.776885, 3.912536], [3.905777, 7.822168, 7.82544], [3.903449, 9.777363, 9.780636], [5.863292, 7.820042, 9.780157], [5.863292, 9.776885, 7.823314], [7.805849, 0.002503, 0.005775], [7.823134, 1.951943, 1.955215], [9.809164, 0.002503, 1.922053], [9.809164, 1.91878, 0.005775], [7.829385, 0.002503, 3.901832], [7.818681, 1.952421, 5.867925], [9.76926, 0.002503, 5.867925], [9.776002, 1.951943, 3.908083], [7.829385, 0.002503, 7.834019], [7.823134, 1.951943, 9.780636], [9.809164, 0.002503, 9.813798], [9.776002, 1.951943, 7.827768], [7.829385, 3.89856, 0.005775], [7.818681, 5.864653, 1.955693], [9.776002, 3.904811, 1.955215], [9.76926, 5.864653, 0.005775], [7.820806, 3.907138, 3.91041], [7.819799, 5.864653, 5.867925], [9.775524, 3.909264, 5.867925], [9.775524, 5.864653, 3.912536], [7.820806, 3.907138, 7.82544], [7.818681, 5.864653, 9.780157], [9.776002, 3.904811, 9.780636], [9.775524, 5.864653, 7.823314], [7.829385, 7.830747, 0.005775], [7.823134, 9.777363, 1.955215], [9.776002, 7.824495, 1.955215], [9.809164, 9.810526, 0.005775], [7.820806, 7.822168, 3.91041], [7.818681, 9.776885, 5.867925], [9.775524, 7.820042, 5.867925], [9.776002, 9.777363, 3.908083], [7.820806, 7.822168, 7.82544], [7.823134, 9.777363, 9.780636], [9.776002, 7.824495, 9.780636], [9.776002, 9.777363, 7.827768]]}}, {"cell": "clean Σ5(210) tilt boundary", "k_mesh": [4, 4, 2], "energy_eV": -614736.0621304845, "stress_GPa": [[2.4553, -0.009, 0.0613], [-0.009, 2.2455, 0.0176], [0.0613, 0.0176, -0.5007]], "total_site_moment_bohr_magnetons": 0.0, "start_made_by": "relaxation in the learned potential PET-OMat", "start_angstrom": {"symbols": ["Pd", "Pd", "Pd", "Pd", "Pd", "Pd", "Pd", "Pd", "Pd", "Pd", "Pd", "Pd", "Pd", "Pd", "Pd", "Pd", "Pd", "Pd", "Pd", "Pd", "Pd", "Pd", "Pd", "Pd", "Pd", "Pd", "Pd", "Pd", "Pd", "Pd", "Pd", "Pd", "Pd", "Pd", "Pd", "Pd", "Pd", "Pd", "Pd", "Pd", "Pd", "Pd", "Pd", "Pd", "Pd", "Pd", "Pd", "Pd", "Pd", "Pd", "Pd", "Pd", "Pd", "Pd", "Pd", "Pd", "Pd", "Pd", "Pd", "Pd", "Pd", "Pd", "Pd", "Pd", "Pd", "Pd", "Pd", "Pd", "Pd", "Pd", "Pd", "Pd", "Pd", "Pd", "Pd", "Pd", "Pd", "Pd", "Pd", "Pd", "Pd", "Pd", "Pd", "Pd", "Pd", "Pd", "Pd", "Pd"], "cell": [[7.8162, 0.0, 0.0], [0.0, 8.738777, 0.0], [-1.921483, 1.092347, 19.982565]], "positions": [[0.003328, 1.117722, 15.437052], [1.962753, 2.862383, 16.657819], [0.008077, 4.580934, 17.268816], [0.009167, 1.916829, 18.228467], [1.964155, 3.718393, 19.146506], [5.872721, 1.090583, 19.993841], [1.932519, 1.739813, 0.858611], [3.887507, 3.541377, 1.77665], [3.888597, 0.877273, 2.736301], [1.933921, 2.595823, 3.347298], [1.939297, 8.709873, 4.568064], [1.952086, 2.765202, 14.203869], [3.906492, 4.481781, 13.620165], [-0.002989, 1.815455, 12.638717], [1.949822, 3.610019, 11.7161], [1.949211, 0.979267, 10.899016], [-0.005713, 2.729103, 10.002558], [1.947464, 4.47894, 9.1061], [1.946852, 1.848188, 8.289016], [3.899663, 3.642751, 7.3664], [-0.009818, 0.976425, 6.384951], [1.944588, 2.693004, 5.801248], [1.957378, 5.48711, 15.437052], [3.916803, 7.231772, 16.657819], [1.962127, 8.950322, 17.268816], [1.963217, 6.286218, 18.228467], [3.918205, 8.087782, 19.146506], [0.010571, 5.459971, 19.993841], [3.886569, 6.109202, 0.858611], [5.841557, 7.910766, 1.77665], [5.842647, 5.246661, 2.736301], [3.887971, 6.965212, 3.347298], [3.893347, 4.340485, 4.568064], [3.906136, 7.134591, 14.203869], [5.860542, 8.85117, 13.620165], [1.951061, 6.184844, 12.638717], [3.903872, 7.979407, 11.7161], [3.903261, 5.348656, 10.899016], [1.948337, 7.098492, 10.002558], [3.901514, 8.848328, 9.1061], [3.900902, 6.217576, 8.289016], [5.853713, 8.01214, 7.3664], [1.944232, 5.345814, 6.384951], [3.898638, 7.062393, 5.801248], [3.911428, 1.117722, 15.437052], [5.870853, 2.862383, 16.657819], [3.916177, 4.580934, 17.268816], [3.917267, 1.916829, 18.228467], [5.872255, 3.718393, 19.146506], [1.964621, 1.090583, 19.993841], [5.840619, 1.739813, 0.858611], [-0.020593, 3.541377, 1.77665], [-0.019503, 0.877273, 2.736301], [5.842021, 2.595823, 3.347298], [5.847397, 8.709873, 4.568064], [5.860186, 2.765202, 14.203869], [-0.001608, 4.481781, 13.620165], [3.905111, 1.815455, 12.638717], [5.857922, 3.610019, 11.7161], [5.857311, 0.979267, 10.899016], [3.902387, 2.729103, 10.002558], [5.855564, 4.47894, 9.1061], [5.854952, 1.848188, 8.289016], [-0.008437, 3.642751, 7.3664], [3.898282, 0.976425, 6.384951], [5.852688, 2.693004, 5.801248], [5.865478, 5.48711, 15.437052], [0.008703, 7.231772, 16.657819], [5.870227, 8.950322, 17.268816], [5.871317, 6.286218, 18.228467], [0.010105, 8.087782, 19.146506], [3.918671, 5.459971, 19.993841], [-0.021531, 6.109202, 0.858611], [1.933457, 7.910766, 1.77665], [1.934547, 5.246661, 2.736301], [-0.020129, 6.965212, 3.347298], [-0.014753, 4.340485, 4.568064], [-0.001964, 7.134591, 14.203869], [1.952442, 8.85117, 13.620165], [5.859161, 6.184844, 12.638717], [-0.004228, 7.979407, 11.7161], [-0.004839, 5.348656, 10.899016], [5.856437, 7.098492, 10.002558], [-0.006586, 8.848328, 9.1061], [-0.007198, 6.217576, 8.289016], [1.945613, 8.01214, 7.3664], [5.852332, 5.345814, 6.384951], [-0.009462, 7.062393, 5.801248]]}, "relaxed_by_dft_angstrom": {"symbols": ["Pd", "Pd", "Pd", "Pd", "Pd", "Pd", "Pd", "Pd", "Pd", "Pd", "Pd", "Pd", "Pd", "Pd", "Pd", "Pd", "Pd", "Pd", "Pd", "Pd", "Pd", "Pd", "Pd", "Pd", "Pd", "Pd", "Pd", "Pd", "Pd", "Pd", "Pd", "Pd", "Pd", "Pd", "Pd", "Pd", "Pd", "Pd", "Pd", "Pd", "Pd", "Pd", "Pd", "Pd", "Pd", "Pd", "Pd", "Pd", "Pd", "Pd", "Pd", "Pd", "Pd", "Pd", "Pd", "Pd", "Pd", "Pd", "Pd", "Pd", "Pd", "Pd", "Pd", "Pd", "Pd", "Pd", "Pd", "Pd", "Pd", "Pd", "Pd", "Pd", "Pd", "Pd", "Pd", "Pd", "Pd", "Pd", "Pd", "Pd", "Pd", "Pd", "Pd", "Pd", "Pd", "Pd", "Pd", "Pd"], "cell": [[7.8162, 0.0, 0.0], [0.0, 8.738777, 0.0], [-1.921483, 1.092347, 19.982565]], "positions": [[0.003328, 1.117722, 15.437052], [1.962753, 2.862383, 16.657819], [0.008077, 4.580934, 17.268816], [0.009167, 1.916829, 18.228467], [1.964155, 3.718393, 19.146506], [5.872721, 1.090583, 19.993841], [1.932519, 1.739813, 0.858611], [3.887507, 3.541377, 1.77665], [3.888597, 0.877273, 2.736301], [1.933921, 2.595823, 3.347298], [1.939297, 8.709873, 4.568064], [1.952086, 2.765202, 14.203869], [3.906492, 4.481781, 13.620165], [-0.002989, 1.815455, 12.638717], [1.949822, 3.610019, 11.7161], [1.949211, 0.979267, 10.899016], [-0.005713, 2.729103, 10.002558], [1.947464, 4.47894, 9.1061], [1.946852, 1.848188, 8.289016], [3.899663, 3.642751, 7.3664], [-0.009818, 0.976425, 6.384951], [1.944588, 2.693004, 5.801248], [1.957378, 5.48711, 15.437052], [3.916803, 7.231772, 16.657819], [1.962127, 8.950322, 17.268816], [1.963217, 6.286218, 18.228467], [3.918205, 8.087782, 19.146506], [0.010571, 5.459971, 19.993841], [3.886569, 6.109202, 0.858611], [5.841557, 7.910766, 1.77665], [5.842647, 5.246661, 2.736301], [3.887971, 6.965212, 3.347298], [3.893347, 4.340485, 4.568064], [3.906136, 7.134591, 14.203869], [5.860542, 8.85117, 13.620165], [1.951061, 6.184844, 12.638717], [3.903872, 7.979407, 11.7161], [3.903261, 5.348656, 10.899016], [1.948337, 7.098492, 10.002558], [3.901514, 8.848328, 9.1061], [3.900902, 6.217576, 8.289016], [5.853713, 8.01214, 7.3664], [1.944232, 5.345814, 6.384951], [3.898638, 7.062393, 5.801248], [3.911428, 1.117722, 15.437052], [5.870853, 2.862383, 16.657819], [3.916177, 4.580934, 17.268816], [3.917267, 1.916829, 18.228467], [5.872255, 3.718393, 19.146506], [1.964621, 1.090583, 19.993841], [5.840619, 1.739813, 0.858611], [-0.020593, 3.541377, 1.77665], [-0.019503, 0.877273, 2.736301], [5.842021, 2.595823, 3.347298], [5.847397, 8.709873, 4.568064], [5.860186, 2.765202, 14.203869], [-0.001608, 4.481781, 13.620165], [3.905111, 1.815455, 12.638717], [5.857922, 3.610019, 11.7161], [5.857311, 0.979267, 10.899016], [3.902387, 2.729103, 10.002558], [5.855564, 4.47894, 9.1061], [5.854952, 1.848188, 8.289016], [-0.008437, 3.642751, 7.3664], [3.898282, 0.976425, 6.384951], [5.852688, 2.693004, 5.801248], [5.865478, 5.48711, 15.437052], [0.008703, 7.231772, 16.657819], [5.870227, 8.950322, 17.268816], [5.871317, 6.286218, 18.228467], [0.010105, 8.087782, 19.146506], [3.918671, 5.459971, 19.993841], [-0.021531, 6.109202, 0.858611], [1.933457, 7.910766, 1.77665], [1.934547, 5.246661, 2.736301], [-0.020129, 6.965212, 3.347298], [-0.014753, 4.340485, 4.568064], [-0.001964, 7.134591, 14.203869], [1.952442, 8.85117, 13.620165], [5.859161, 6.184844, 12.638717], [-0.004228, 7.979407, 11.7161], [-0.004839, 5.348656, 10.899016], [5.856437, 7.098492, 10.002558], [-0.006586, 8.848328, 9.1061], [-0.007198, 6.217576, 8.289016], [1.945613, 8.01214, 7.3664], [5.852332, 5.345814, 6.384951], [-0.009462, 7.062393, 5.801248]]}}, {"cell": "Σ5(210) tilt boundary with one Re", "site": "in place of one Pd, 0.4 Å from site 1, 9 neighbours at 2.41–2.57 Å and the next at 3.59", "energy_from_the_grain_eV": -0.755, "k_mesh": [4, 4, 2], "energy_eV": -618632.156440836, "stress_GPa": [[2.2712, 0.0054, 0.0654], [0.0054, 2.0386, -0.2962], [0.0654, -0.2962, 0.249]], "total_site_moment_bohr_magnetons": 0.0, "start_made_by": "relaxation in the learned potential PET-OMat", "start_angstrom": {"symbols": ["Pd", "Pd", "Pd", "Pd", "Pd", "Pd", "Pd", "Pd", "Pd", "Pd", "Pd", "Pd", "Pd", "Pd", "Pd", "Pd", "Pd", "Pd", "Pd", "Pd", "Pd", "Pd", "Pd", "Pd", "Pd", "Pd", "Pd", "Pd", "Pd", "Pd", "Pd", "Pd", "Pd", "Pd", "Pd", "Pd", "Pd", "Pd", "Pd", "Pd", "Pd", "Pd", "Pd", "Re", "Pd", "Pd", "Pd", "Pd", "Pd", "Pd", "Pd", "Pd", "Pd", "Pd", "Pd", "Pd", "Pd", "Pd", "Pd", "Pd", "Pd", "Pd", "Pd", "Pd", "Pd", "Pd", "Pd", "Pd", "Pd", "Pd", "Pd", "Pd", "Pd", "Pd", "Pd", "Pd", "Pd", "Pd", "Pd", "Pd", "Pd", "Pd", "Pd", "Pd", "Pd", "Pd", "Pd", "Pd"], "cell": [[7.8162, 0.0, 0.0], [0.0, 8.738777, 0.0], [-1.921483, 1.092347, 19.982565]], "positions": [[0.001668, 1.123568, 15.436469], [1.962547, 2.691172, 16.658541], [0.009516, 4.406313, 17.265146], [0.011714, 1.724357, 18.237855], [1.96633, 3.523342, 19.149604], [5.875837, 0.881622, 20.014695], [1.942746, 1.521525, 0.870811], [3.889724, 3.292762, 1.775955], [3.891009, 0.649851, 2.752638], [1.912397, 2.350113, 3.386393], [1.983422, 8.579808, 4.607182], [1.948376, 2.939579, 14.20856], [3.905708, 4.656304, 13.609934], [-0.004663, 2.001451, 12.641763], [1.953508, 3.800732, 11.706403], [1.954278, 1.168484, 10.919383], [-0.007436, 2.928535, 9.995479], [1.956609, 4.67716, 9.054425], [1.921622, 2.019751, 8.304041], [3.898389, 3.778079, 7.342218], [-0.011404, 1.086076, 6.361904], [1.867572, 2.865056, 5.827032], [1.955971, 5.494728, 15.450553], [3.920231, 7.061416, 16.69429], [1.963835, 8.773992, 17.25814], [1.963654, 6.105326, 18.261358], [3.909852, 7.896469, 19.191757], [0.018573, 5.2631, 20.015719], [3.88906, 5.910404, 0.956341], [5.802644, 7.681203, 1.8369], [5.844217, 5.023516, 2.74551], [3.889967, 6.678161, 3.623252], [3.892878, 4.02883, 4.474282], [3.903723, 7.296438, 14.24338], [5.859084, 9.020599, 13.615957], [1.954896, 6.361483, 12.653298], [3.902072, 8.155557, 11.746852], [3.902368, 5.538707, 10.86798], [1.962429, 7.284105, 10.017942], [3.899791, 9.045179, 9.124442], [3.898834, 6.395107, 8.194532], [5.837569, 8.16586, 7.369386], [2.175448, 5.592522, 6.061449], [3.895394, 7.458617, 5.912246], [3.914042, 1.126112, 15.438605], [5.871737, 2.692742, 16.664866], [3.917093, 4.40531, 17.264517], [3.917326, 1.725182, 18.238483], [5.874727, 3.521112, 19.160423], [1.966789, 0.88807, 20.007943], [5.835835, 1.521371, 0.870588], [-0.018595, 3.310688, 1.786132], [-0.016967, 0.650891, 2.713592], [5.868867, 2.349512, 3.386244], [5.805114, 8.579981, 4.607398], [5.859837, 2.936813, 14.212207], [-0.003548, 4.657433, 13.597682], [3.903786, 2.003222, 12.648198], [5.851699, 3.799982, 11.708118], [5.849564, 1.168374, 10.918795], [3.901316, 2.920472, 9.993528], [5.842989, 4.677523, 9.054216], [5.876783, 2.019176, 8.303673], [-0.010496, 3.922078, 7.343837], [3.896376, 1.172605, 6.335399], [5.923805, 2.865134, 5.82692], [5.867672, 5.492178, 15.450213], [0.005644, 7.064311, 16.689372], [5.870881, 8.775675, 17.273934], [5.873557, 6.104091, 18.266032], [0.023277, 7.896092, 19.19055], [3.915495, 5.263202, 20.014887], [-0.019164, 5.908881, 0.902966], [1.976711, 7.681217, 1.836847], [1.936776, 5.023627, 2.745224], [-0.017669, 6.793562, 3.387874], [-0.014611, 4.318537, 4.546581], [-0.003459, 7.294139, 14.234319], [1.951529, 9.022205, 13.619553], [5.852369, 6.36184, 12.653767], [-0.004951, 8.155685, 11.739003], [-0.00683, 5.535064, 10.89185], [5.839533, 7.284634, 10.017527], [-0.007935, 9.027654, 9.130013], [-0.00816, 6.412408, 8.321499], [1.957762, 8.16645, 7.370452], [5.615285, 5.59472, 6.053501], [-0.01145, 7.105946, 5.840183]]}, "relaxed_by_dft_angstrom": {"symbols": ["Pd", "Pd", "Pd", "Pd", "Pd", "Pd", "Pd", "Pd", "Pd", "Pd", "Pd", "Pd", "Pd", "Pd", "Pd", "Pd", "Pd", "Pd", "Pd", "Pd", "Pd", "Pd", "Pd", "Pd", "Pd", "Pd", "Pd", "Pd", "Pd", "Pd", "Pd", "Pd", "Pd", "Pd", "Pd", "Pd", "Pd", "Pd", "Pd", "Pd", "Pd", "Pd", "Pd", "Re", "Pd", "Pd", "Pd", "Pd", "Pd", "Pd", "Pd", "Pd", "Pd", "Pd", "Pd", "Pd", "Pd", "Pd", "Pd", "Pd", "Pd", "Pd", "Pd", "Pd", "Pd", "Pd", "Pd", "Pd", "Pd", "Pd", "Pd", "Pd", "Pd", "Pd", "Pd", "Pd", "Pd", "Pd", "Pd", "Pd", "Pd", "Pd", "Pd", "Pd", "Pd", "Pd", "Pd", "Pd"], "cell": [[7.8162, 0.0, 0.0], [0.0, 8.738777, 0.0], [-1.921483, 1.092347, 19.982565]], "positions": [[-0.000409, 1.13101, 15.435673], [1.962758, 2.680052, 16.659834], [0.011281, 4.399341, 17.25336], [0.013017, 1.718185, 18.237632], [1.965712, 3.521015, 19.148037], [5.874856, 0.877577, 20.01057], [1.940631, 1.517019, 0.868226], [3.889737, 3.288448, 1.779626], [3.891053, 0.643949, 2.745435], [1.911392, 2.335425, 3.390463], [1.987667, 8.567475, 4.602131], [1.948424, 2.954711, 14.206004], [3.906405, 4.663123, 13.620549], [-0.00512, 2.00243, 12.646369], [1.953155, 3.803422, 11.703035], [1.9539, 1.166861, 10.928826], [-0.007734, 2.935202, 9.999355], [1.954201, 4.690257, 9.048608], [1.920331, 2.026412, 8.313586], [3.898603, 3.783331, 7.349526], [-0.011076, 1.091502, 6.357711], [1.872125, 2.875954, 5.835377], [1.953242, 5.504606, 15.447105], [3.919795, 7.052573, 16.699986], [1.963616, 8.765222, 17.249823], [1.963299, 6.099855, 18.264222], [3.907476, 7.891478, 19.19588], [0.018888, 5.256742, 20.015444], [3.888842, 5.907019, 0.961716], [5.804559, 7.676506, 1.836695], [5.847, 5.019008, 2.74787], [3.891643, 6.671339, 3.636004], [3.893976, 4.010008, 4.464887], [3.90307, 7.306833, 14.243446], [5.858382, 9.026605, 13.631778], [1.957752, 6.365173, 12.654938], [3.901824, 8.158448, 11.74774], [3.901973, 5.537927, 10.868529], [1.964906, 7.2888, 10.017281], [3.900179, 9.056523, 9.130357], [3.899364, 6.400543, 8.184038], [5.836441, 8.170067, 7.368206], [2.189621, 5.5998, 6.021356], [3.896321, 7.465588, 5.91613], [3.914738, 1.133643, 15.437552], [5.87177, 2.685702, 16.667101], [3.91487, 4.398504, 17.25094], [3.915214, 1.719172, 18.238646], [5.873833, 3.514945, 19.157061], [1.965959, 0.884218, 20.007791], [5.836564, 1.517059, 0.868401], [-0.018059, 3.303263, 1.784465], [-0.017093, 0.641426, 2.713245], [5.870001, 2.335012, 3.389961], [5.801719, 8.566847, 4.601243], [5.858769, 2.948989, 14.209532], [-0.004819, 4.664339, 13.6048], [3.903441, 2.007784, 12.651916], [5.850744, 3.803044, 11.704466], [5.849367, 1.166325, 10.928395], [3.901192, 2.926776, 9.991126], [5.84562, 4.690644, 9.048314], [5.87919, 2.026184, 8.312889], [-0.010238, 3.929805, 7.343501], [3.897318, 1.173864, 6.322243], [5.92175, 2.876207, 5.834465], [5.869176, 5.498897, 15.449938], [0.006646, 7.055851, 16.693355], [5.87043, 8.767058, 17.266367], [5.873435, 6.094813, 18.269093], [0.024081, 7.890846, 19.193845], [3.913965, 5.256743, 20.01451], [-0.019275, 5.904233, 0.904222], [1.975469, 7.676475, 1.836845], [1.935584, 5.019636, 2.748069], [-0.01749, 6.788604, 3.39201], [-0.012994, 4.298097, 4.53738], [-0.002944, 7.305467, 14.232168], [1.952144, 9.029773, 13.6355], [5.84904, 6.365797, 12.655465], [-0.005307, 8.153778, 11.741136], [-0.006993, 5.536536, 10.897073], [5.83677, 7.288923, 10.016972], [-0.008179, 9.037235, 9.138394], [-0.008194, 6.425973, 8.329847], [1.95948, 8.170767, 7.369175], [5.603389, 5.600217, 6.016467], [-0.010863, 7.110023, 5.850262]]}}, {"cell": "Σ5(210) tilt boundary with one Re", "site": "in place of one Pd, 0.5 Å from site 2, 9 neighbours at 2.41–2.59 Å and the next at 3.61", "energy_from_the_grain_eV": -0.651, "k_mesh": [4, 4, 2], "energy_eV": -618632.0546984505, "stress_GPa": [[2.3, -0.0067, 0.069], [-0.0067, 2.0138, 0.5412], [0.069, 0.5412, 0.1891]], "total_site_moment_bohr_magnetons": 0.0, "start_made_by": "relaxation in the learned potential PET-OMat", "start_angstrom": {"symbols": ["Pd", "Pd", "Pd", "Pd", "Pd", "Pd", "Pd", "Pd", "Pd", "Pd", "Pd", "Pd", "Pd", "Pd", "Pd", "Pd", "Pd", "Pd", "Pd", "Pd", "Pd", "Pd", "Pd", "Pd", "Pd", "Pd", "Pd", "Pd", "Pd", "Pd", "Pd", "Pd", "Pd", "Pd", "Pd", "Pd", "Pd", "Pd", "Pd", "Pd", "Pd", "Pd", "Pd", "Pd", "Pd", "Pd", "Pd", "Pd", "Pd", "Pd", "Pd", "Pd", "Pd", "Pd", "Pd", "Pd", "Pd", "Pd", "Pd", "Pd", "Pd", "Pd", "Pd", "Pd", "Pd", "Pd", "Pd", "Re", "Pd", "Pd", "Pd", "Pd", "Pd", "Pd", "Pd", "Pd", "Pd", "Pd", "Pd", "Pd", "Pd", "Pd", "Pd", "Pd", "Pd", "Pd", "Pd", "Pd"], "cell": [[7.8162, 0.0, 0.0], [0.0, 8.738777, 0.0], [-1.921483, 1.092347, 19.982565]], "positions": [[0.003244, 1.360742, 15.358425], [2.021276, 2.622682, 16.690954], [0.006076, 4.328752, 17.238515], [0.007587, 1.718953, 18.223335], [1.984231, 3.491389, 19.172835], [5.880638, 0.841053, 19.947785], [1.932585, 1.504786, 0.870539], [3.880205, 3.309318, 1.806581], [3.885216, 0.652971, 2.706965], [1.934012, 2.380741, 3.379099], [1.940459, 8.638843, 4.560843], [1.974181, 3.034771, 14.240769], [3.907271, 4.732907, 13.595845], [-0.002129, 2.077488, 12.643879], [1.945422, 3.837805, 11.726393], [1.943987, 1.183665, 10.915388], [-0.004749, 2.926821, 10.005624], [1.948151, 4.664382, 9.105977], [1.948458, 2.012055, 8.30078], [3.900609, 3.800841, 7.372587], [-0.009453, 1.113193, 6.359378], [1.943934, 2.824202, 5.808865], [1.904129, 5.583828, 15.479192], [3.914451, 7.092108, 16.680884], [1.750996, 8.635307, 16.995777], [1.949336, 6.069557, 18.234699], [3.918531, 7.841021, 19.161691], [0.010535, 5.213819, 20.017337], [3.876737, 5.878867, 0.883675], [5.841144, 7.677671, 1.767639], [5.842433, 5.032086, 2.736165], [3.886233, 6.77205, 3.380421], [3.894407, 4.277444, 4.565087], [3.905866, 7.339791, 14.230043], [5.858338, 9.096995, 13.616427], [1.911821, 6.431958, 12.693754], [3.904744, 8.193351, 11.746189], [3.904217, 5.565336, 10.919817], [1.938749, 7.295055, 10.035134], [3.90264, 9.026328, 9.122454], [3.901831, 6.386423, 8.311435], [5.854328, 8.167066, 7.380598], [1.944095, 5.485098, 6.357089], [3.89828, 7.193426, 5.817112], [3.911054, 1.102472, 15.433726], [5.808092, 2.62193, 16.690761], [3.915086, 4.39098, 17.253785], [3.916666, 1.600877, 18.222101], [5.851604, 3.49169, 19.173126], [1.956285, 0.840805, 19.946378], [5.840591, 1.501867, 0.868041], [-0.013594, 3.308931, 1.806655], [-0.015933, 0.652599, 2.708402], [5.841924, 2.382218, 3.371729], [5.845833, 8.637765, 4.553014], [5.838999, 3.033588, 14.240808], [-0.001365, 4.732981, 13.627162], [3.905685, 2.062794, 12.651206], [5.86444, 3.837453, 11.726761], [5.864477, 1.183884, 10.915467], [3.903456, 2.927736, 10.013506], [5.856263, 4.66436, 9.106902], [5.854599, 2.012422, 8.29962], [-0.009369, 3.798787, 7.369549], [3.897635, 1.112417, 6.36384], [5.850278, 2.820181, 5.804822], [5.919959, 5.583732, 15.480632], [0.007284, 6.780675, 16.77573], [6.078699, 8.63424, 16.996385], [5.883339, 6.069703, 18.234813], [0.009204, 7.846134, 19.070877], [3.918472, 5.231823, 20.015731], [-0.011796, 5.878136, 0.883305], [1.93359, 7.669709, 1.751787], [1.93499, 5.03362, 2.745091], [-0.018402, 6.771125, 3.377771], [-0.016334, 4.276309, 4.564054], [-0.001539, 7.455841, 14.461428], [1.955206, 9.09764, 13.616823], [5.899479, 6.431769, 12.694534], [-0.003313, 8.191435, 11.802212], [-0.004115, 5.558331, 10.911753], [5.867616, 7.295175, 10.035643], [-0.006115, 9.027628, 9.118562], [-0.006987, 6.383798, 8.301042], [1.944993, 8.166232, 7.381596], [5.852301, 5.483354, 6.356432], [-0.011987, 7.194757, 5.811966]]}, "relaxed_by_dft_angstrom": {"symbols": ["Pd", "Pd", "Pd", "Pd", "Pd", "Pd", "Pd", "Pd", "Pd", "Pd", "Pd", "Pd", "Pd", "Pd", "Pd", "Pd", "Pd", "Pd", "Pd", "Pd", "Pd", "Pd", "Pd", "Pd", "Pd", "Pd", "Pd", "Pd", "Pd", "Pd", "Pd", "Pd", "Pd", "Pd", "Pd", "Pd", "Pd", "Pd", "Pd", "Pd", "Pd", "Pd", "Pd", "Pd", "Pd", "Pd", "Pd", "Pd", "Pd", "Pd", "Pd", "Pd", "Pd", "Pd", "Pd", "Pd", "Pd", "Pd", "Pd", "Pd", "Pd", "Pd", "Pd", "Pd", "Pd", "Pd", "Pd", "Re", "Pd", "Pd", "Pd", "Pd", "Pd", "Pd", "Pd", "Pd", "Pd", "Pd", "Pd", "Pd", "Pd", "Pd", "Pd", "Pd", "Pd", "Pd", "Pd", "Pd"], "cell": [[7.8162, 0.0, 0.0], [0.0, 8.738777, 0.0], [-1.921483, 1.092347, 19.982565]], "positions": [[0.002535, 1.375369, 15.350484], [2.018139, 2.614011, 16.694863], [0.007186, 4.329237, 17.230523], [0.007895, 1.716574, 18.227102], [1.986093, 3.491205, 19.174749], [5.877348, 0.834162, 19.945837], [1.932098, 1.499015, 0.864643], [3.882821, 3.301083, 1.814069], [3.886078, 0.639856, 2.710076], [1.932666, 2.364032, 3.379879], [1.942103, 8.635125, 4.559988], [1.976255, 3.046318, 14.237955], [3.907208, 4.739236, 13.601232], [-0.002514, 2.077174, 12.648292], [1.946572, 3.836042, 11.720497], [1.942004, 1.179004, 10.919477], [-0.005294, 2.927845, 10.007383], [1.945102, 4.676548, 9.100027], [1.945604, 2.022554, 8.305692], [3.900156, 3.811696, 7.378367], [-0.009089, 1.121464, 6.341371], [1.946426, 2.835015, 5.813068], [1.900023, 5.593011, 15.475205], [3.915163, 7.090402, 16.68595], [1.739833, 8.630132, 16.966181], [1.946765, 6.067942, 18.230633], [3.917307, 7.830357, 19.165977], [0.010407, 5.20681, 20.0281], [3.874677, 5.874098, 0.884006], [5.840552, 7.669128, 1.773493], [5.842325, 5.022198, 2.746067], [3.881126, 6.756884, 3.384875], [3.896168, 4.267167, 4.563768], [3.905831, 7.344548, 14.229787], [5.857163, 9.097866, 13.625236], [1.912662, 6.431656, 12.696532], [3.904457, 8.190711, 11.743978], [3.904079, 5.559854, 10.919158], [1.936184, 7.296918, 10.040802], [3.902802, 9.039292, 9.121665], [3.902162, 6.399073, 8.317985], [5.85576, 8.176245, 7.387218], [1.944951, 5.493306, 6.339148], [3.898872, 7.208608, 5.824098], [3.911773, 1.124593, 15.423046], [5.811209, 2.614535, 16.695611], [3.914489, 4.385591, 17.254377], [3.915605, 1.590043, 18.217488], [5.848467, 3.490797, 19.175186], [1.957985, 0.834045, 19.945035], [5.839813, 1.492783, 0.866529], [-0.016558, 3.301142, 1.812276], [-0.016782, 0.638597, 2.711322], [5.842177, 2.365034, 3.375907], [5.846603, 8.630655, 4.550677], [5.83715, 3.045329, 14.238312], [-0.000887, 4.732294, 13.625293], [3.906035, 2.065717, 12.64749], [5.862667, 3.836019, 11.720624], [5.866064, 1.178681, 10.91978], [3.903278, 2.930657, 10.010876], [5.85893, 4.676589, 9.100011], [5.857698, 2.023053, 8.304653], [-0.008588, 3.810286, 7.372238], [3.898515, 1.121168, 6.355066], [5.85083, 2.832293, 5.81136], [5.923049, 5.591297, 15.476785], [0.005564, 6.77635, 16.778878], [6.087745, 8.630585, 16.971508], [5.884335, 6.06675, 18.231728], [0.00917, 7.844299, 19.058208], [3.917253, 5.226682, 20.026276], [-0.010378, 5.873595, 0.88255], [1.933782, 7.666932, 1.751224], [1.935845, 5.022108, 2.750002], [-0.013459, 6.754512, 3.379392], [-0.015324, 4.26413, 4.560086], [-3e-05, 7.45924, 14.472609], [1.957303, 9.09908, 13.625027], [5.899088, 6.431167, 12.698012], [-0.003239, 8.188519, 11.808071], [-0.004198, 5.553632, 10.916461], [5.870008, 7.296874, 10.041734], [-0.006706, 9.036956, 9.115023], [-0.007038, 6.395409, 8.305158], [1.94402, 8.175553, 7.388882], [5.8524, 5.492828, 6.3386], [-0.010021, 7.207679, 5.814705]]}}, {"cell": "Σ5(210) tilt boundary with one Re", "site": "interstitial, 9 neighbours at 2.39–2.63 Å and the next at 3.23", "energy_from_the_grain_eV": -0.268, "k_mesh": [4, 4, 2], "energy_eV": -625617.279256497, "stress_GPa": [[0.4104, -0.0051, 0.064], [-0.0051, 0.4423, -0.0221], [0.064, -0.0221, -2.9391]], "total_site_moment_bohr_magnetons": 0.0, "start_made_by": "relaxation in the learned potential PET-OMat", "start_angstrom": {"symbols": ["Pd", "Pd", "Pd", "Pd", "Pd", "Pd", "Pd", "Pd", "Pd", "Pd", "Pd", "Pd", "Pd", "Pd", "Pd", "Pd", "Pd", "Pd", "Pd", "Pd", "Pd", "Pd", "Pd", "Pd", "Pd", "Pd", "Pd", "Pd", "Pd", "Pd", "Pd", "Pd", "Pd", "Pd", "Pd", "Pd", "Pd", "Pd", "Pd", "Pd", "Pd", "Pd", "Pd", "Pd", "Pd", "Pd", "Pd", "Pd", "Pd", "Pd", "Pd", "Pd", "Pd", "Pd", "Pd", "Pd", "Pd", "Pd", "Pd", "Pd", "Pd", "Pd", "Pd", "Pd", "Pd", "Pd", "Pd", "Pd", "Pd", "Pd", "Pd", "Pd", "Pd", "Pd", "Pd", "Pd", "Pd", "Pd", "Pd", "Pd", "Pd", "Pd", "Pd", "Pd", "Pd", "Pd", "Pd", "Pd", "Re"], "cell": [[7.8162, 0.0, 0.0], [0.0, 8.738777, 0.0], [-1.921483, 1.092347, 19.982565]], "positions": [[-0.006599, 0.992219, 15.430249], [2.060807, 2.802932, 16.716027], [-0.000513, 4.624325, 17.599347], [-0.000703, 1.890411, 18.254648], [1.990667, 3.698004, 19.241967], [5.885982, 1.058476, 20.045957], [1.923616, 1.727633, 0.89005], [3.884952, 3.541903, 1.847176], [3.876163, 0.875657, 2.761524], [1.925116, 2.58794, 3.369945], [1.934606, 8.739646, 4.57402], [1.999012, 2.747116, 14.161763], [3.900955, 4.514824, 13.553069], [-0.008611, 1.816617, 12.599843], [1.974973, 3.627619, 11.639714], [1.929585, 0.989077, 10.856727], [-0.010355, 2.759915, 9.980299], [1.944213, 4.523861, 9.054445], [1.935477, 1.889636, 8.274779], [3.890745, 3.698648, 7.354986], [-0.015822, 1.04418, 6.364958], [1.937811, 2.756327, 5.809906], [1.845434, 5.379351, 15.442485], [3.90792, 7.192177, 16.667839], [1.961832, 8.904577, 17.320076], [1.983371, 6.297864, 18.301464], [3.908442, 8.061453, 19.191715], [0.002909, 5.463715, 20.130419], [3.879889, 6.098459, 0.915191], [5.831306, 7.895919, 1.805695], [5.833947, 5.248952, 2.798197], [3.884106, 6.972744, 3.372152], [3.893664, 4.358357, 4.594508], [3.898488, 7.120169, 14.200772], [5.840016, 8.842743, 13.566369], [1.971028, 6.231797, 12.580364], [3.898166, 8.00102, 11.682866], [3.897327, 5.379287, 10.838266], [1.943515, 7.133257, 9.958086], [3.895247, 8.883645, 9.078017], [3.894391, 6.26631, 8.257342], [5.848298, 8.075122, 7.347598], [1.936375, 5.414856, 6.344846], [3.891672, 7.13564, 5.805514], [3.903208, 1.053955, 15.42964], [5.75082, 2.799849, 16.716547], [3.906972, 4.596734, 17.354302], [3.907118, 1.862955, 18.335015], [5.827656, 3.69763, 19.24199], [1.933718, 1.059028, 20.045158], [5.832238, 1.709974, 0.927143], [-0.035108, 3.542393, 1.846673], [-0.023821, 0.874896, 2.762856], [5.833644, 2.586144, 3.386027], [5.836945, 8.74064, 4.572177], [5.803364, 2.748864, 14.162461], [-0.010339, 4.557882, 13.317424], [3.900192, 1.81767, 12.575843], [5.820735, 3.627216, 11.638593], [5.866262, 0.988354, 10.858068], [3.895748, 2.74655, 9.955561], [5.846882, 4.522555, 9.054653], [5.854943, 1.888539, 8.28039], [-0.012311, 3.696823, 7.358903], [3.891103, 1.043369, 6.370114], [5.845163, 2.757011, 5.823255], [5.962718, 5.378313, 15.443234], [-0.000782, 7.191012, 16.682986], [5.851174, 8.903116, 17.321827], [5.832841, 6.296827, 18.300903], [0.001774, 8.058561, 19.178243], [3.909778, 5.449265, 20.077931], [-0.0317, 6.097563, 0.911193], [1.926039, 7.894011, 1.813447], [1.92686, 5.25356, 2.83583], [-0.033648, 6.971677, 3.362435], [-0.03004, 4.356191, 4.594097], [-0.00744, 7.14401, 14.192312], [1.960243, 8.842921, 13.56423], [5.82621, 6.233201, 12.580509], [-0.010084, 7.986865, 11.691419], [-0.011214, 5.387217, 10.790332], [5.849871, 7.133074, 9.957397], [-0.011546, 8.881556, 9.077919], [-0.012791, 6.272055, 8.231733], [1.938351, 8.073314, 7.347651], [5.846684, 5.416509, 6.354435], [-0.016733, 7.14094, 5.79004], [-0.004779, 3.501434, 15.480072]]}, "relaxed_by_dft_angstrom": {"symbols": ["Pd", "Pd", "Pd", "Pd", "Pd", "Pd", "Pd", "Pd", "Pd", "Pd", "Pd", "Pd", "Pd", "Pd", "Pd", "Pd", "Pd", "Pd", "Pd", "Pd", "Pd", "Pd", "Pd", "Pd", "Pd", "Pd", "Pd", "Pd", "Pd", "Pd", "Pd", "Pd", "Pd", "Pd", "Pd", "Pd", "Pd", "Pd", "Pd", "Pd", "Pd", "Pd", "Pd", "Pd", "Pd", "Pd", "Pd", "Pd", "Pd", "Pd", "Pd", "Pd", "Pd", "Pd", "Pd", "Pd", "Pd", "Pd", "Pd", "Pd", "Pd", "Pd", "Pd", "Pd", "Pd", "Pd", "Pd", "Pd", "Pd", "Pd", "Pd", "Pd", "Pd", "Pd", "Pd", "Pd", "Pd", "Pd", "Pd", "Pd", "Pd", "Pd", "Pd", "Pd", "Pd", "Pd", "Pd", "Pd", "Re"], "cell": [[7.8162, 0.0, 0.0], [0.0, 8.738777, 0.0], [-1.921483, 1.092347, 19.982565]], "positions": [[-0.005738, 1.019253, 15.43131], [2.047554, 2.811682, 16.715183], [0.000447, 4.629194, 17.600504], [-0.000221, 1.885971, 18.26269], [1.991791, 3.700605, 19.245773], [5.88131, 1.056325, 20.044741], [1.923836, 1.723576, 0.887975], [3.882441, 3.539329, 1.849295], [3.878333, 0.869046, 2.768908], [1.92538, 2.579008, 3.36744], [1.935078, 8.738829, 4.572007], [1.98983, 2.756393, 14.156942], [3.899544, 4.511172, 13.533506], [-0.009462, 1.809258, 12.594573], [1.97597, 3.623708, 11.630864], [1.931157, 0.979736, 10.862811], [-0.010872, 2.755508, 9.982112], [1.942966, 4.528092, 9.049478], [1.936216, 1.895146, 8.278462], [3.891192, 3.702847, 7.357036], [-0.015736, 1.042903, 6.353384], [1.939223, 2.75775, 5.813573], [1.852, 5.384478, 15.441117], [3.907791, 7.183956, 16.667534], [1.96402, 8.902866, 17.31953], [1.983359, 6.299066, 18.303917], [3.908913, 8.066805, 19.187926], [0.002595, 5.464256, 20.133007], [3.881533, 6.094864, 0.915458], [5.831103, 7.890528, 1.806924], [5.83544, 5.245361, 2.812307], [3.881524, 6.966821, 3.371335], [3.894876, 4.356474, 4.59339], [3.898596, 7.112379, 14.197878], [5.835665, 8.840988, 13.575368], [1.971043, 6.230395, 12.577467], [3.897333, 7.999035, 11.681701], [3.896772, 5.372263, 10.831409], [1.943628, 7.13057, 9.959118], [3.895016, 8.887557, 9.074896], [3.894204, 6.273245, 8.257953], [5.850996, 8.079103, 7.350902], [1.938627, 5.414866, 6.333516], [3.892858, 7.139243, 5.810073], [3.903117, 1.064769, 15.43278], [5.763761, 2.809784, 16.716898], [3.906261, 4.591583, 17.374908], [3.906742, 1.866857, 18.320975], [5.826689, 3.700408, 19.246011], [1.937572, 1.056351, 20.043976], [5.831462, 1.703803, 0.921692], [-0.032025, 3.539387, 1.848726], [-0.025028, 0.869012, 2.768695], [5.833902, 2.579004, 3.381648], [5.838433, 8.738997, 4.570278], [5.811094, 2.757973, 14.158446], [-0.009371, 4.560788, 13.31326], [3.899406, 1.814154, 12.58519], [5.818905, 3.623231, 11.630856], [5.863391, 0.979323, 10.862798], [3.89554, 2.738715, 9.959419], [5.847619, 4.527097, 9.050055], [5.85427, 1.894501, 8.282952], [-0.012023, 3.701301, 7.361009], [3.892282, 1.04329, 6.361913], [5.846402, 2.758957, 5.824812], [5.953812, 5.38377, 15.441722], [-0.000522, 7.196144, 16.681282], [5.849653, 8.902282, 17.32182], [5.833088, 6.297459, 18.302335], [0.001106, 8.056349, 19.178081], [3.909595, 5.451099, 20.087246], [-0.033869, 6.094033, 0.91201], [1.926932, 7.892365, 1.810848], [1.92683, 5.249297, 2.848727], [-0.03017, 6.968849, 3.361013], [-0.029295, 4.35369, 4.593904], [-0.009405, 7.147253, 14.187911], [1.963104, 8.840645, 13.57532], [5.825206, 6.230649, 12.577154], [-0.010472, 7.980512, 11.68938], [-0.01153, 5.381521, 10.790879], [5.848579, 7.130587, 9.958676], [-0.012006, 8.886734, 9.075011], [-0.01235, 6.277164, 8.235719], [1.936322, 8.078043, 7.350607], [5.845622, 5.417012, 6.344574], [-0.015525, 7.136735, 5.793817], [-0.004897, 3.524679, 15.477524]]}}, {"cell": "clean Σ9(221) tilt boundary", "k_mesh": [4, 4, 2], "energy_eV": -670623.1949823946, "stress_GPa": [[1.4037, -0.0, 0.0], [-0.0, 0.1951, 0.0384], [0.0, 0.0384, -0.5038]], "total_site_moment_bohr_magnetons": 0.0, "start_made_by": "relaxation in the learned potential PET-OMat", "start_angstrom": {"symbols": ["Pd", "Pd", "Pd", "Pd", "Pd", "Pd", "Pd", "Pd", "Pd", "Pd", "Pd", "Pd", "Pd", "Pd", "Pd", "Pd", "Pd", "Pd", "Pd", "Pd", "Pd", "Pd", "Pd", "Pd", "Pd", "Pd", "Pd", "Pd", "Pd", "Pd", "Pd", "Pd", "Pd", "Pd", "Pd", "Pd", "Pd", "Pd", "Pd", "Pd", "Pd", "Pd", "Pd", "Pd", "Pd", "Pd", "Pd", "Pd", "Pd", "Pd", "Pd", "Pd", "Pd", "Pd", "Pd", "Pd", "Pd", "Pd", "Pd", "Pd", "Pd", "Pd", "Pd", "Pd", "Pd", "Pd", "Pd", "Pd", "Pd", "Pd", "Pd", "Pd", "Pd", "Pd", "Pd", "Pd", "Pd", "Pd", "Pd", "Pd", "Pd", "Pd", "Pd", "Pd", "Pd", "Pd", "Pd", "Pd", "Pd", "Pd", "Pd", "Pd", "Pd", "Pd", "Pd", "Pd"], "cell": [[8.290332, -0.0, -0.0], [0.0, 8.290332, -0.0], [-0.0, -0.829033, 21.45435]], "positions": [[0.69527, 4.89909, 16.166344], [2.076992, 0.810396, 17.327598], [0.69527, 3.049759, 17.936848], [2.076992, 5.432188, 18.452861], [0.69527, -0.615009, 19.150473], [2.076992, 1.679706, 19.903802], [0.69527, 4.024888, 20.475578], [2.076992, 6.334565, 21.094363], [0.69527, 1.134048, 0.386601], [2.076992, 3.443725, 1.005386], [0.69527, 5.788907, 1.577162], [2.076992, 8.083622, 2.330491], [0.69527, 2.036425, 3.028103], [2.076992, 4.418855, 3.544117], [0.69527, 6.658217, 4.153366], [2.076992, 2.569524, 5.31462], [2.076992, 7.167087, 15.620691], [0.69527, 1.235042, 15.027738], [2.076992, 3.478372, 14.340976], [0.69527, 5.801239, 13.632337], [2.076992, -0.168265, 13.031997], [0.69527, 2.124905, 12.386437], [2.076992, 4.421318, 11.703993], [0.69527, 6.730437, 11.05559], [2.076992, 0.738176, 10.425375], [0.69527, 3.047296, 9.776971], [2.076992, 5.343708, 9.094527], [0.69527, 7.636878, 8.448967], [2.076992, 1.667375, 7.848627], [0.69527, 3.990242, 7.139988], [2.076992, 6.233572, 6.453226], [0.69527, 0.301526, 5.860273], [3.458714, 4.89909, 16.166344], [4.840436, 0.810396, 17.327598], [3.458714, 3.049759, 17.936848], [4.840436, 5.432188, 18.452861], [3.458714, -0.615009, 19.150473], [4.840436, 1.679706, 19.903802], [3.458714, 4.024888, 20.475578], [4.840436, 6.334565, 21.094363], [3.458714, 1.134048, 0.386601], [4.840436, 3.443725, 1.005386], [3.458714, 5.788907, 1.577162], [4.840436, 8.083622, 2.330491], [3.458714, 2.036425, 3.028103], [4.840436, 4.418855, 3.544117], [3.458714, 6.658217, 4.153366], [4.840436, 2.569524, 5.31462], [4.840436, 7.167087, 15.620691], [3.458714, 1.235042, 15.027738], [4.840436, 3.478372, 14.340976], [3.458714, 5.801239, 13.632337], [4.840436, -0.168265, 13.031997], [3.458714, 2.124905, 12.386437], [4.840436, 4.421318, 11.703993], [3.458714, 6.730437, 11.05559], [4.840436, 0.738176, 10.425375], [3.458714, 3.047296, 9.776971], [4.840436, 5.343708, 9.094527], [3.458714, 7.636878, 8.448967], [4.840436, 1.667375, 7.848627], [3.458714, 3.990242, 7.139988], [4.840436, 6.233572, 6.453226], [3.458714, 0.301526, 5.860273], [6.222158, 4.89909, 16.166344], [7.60388, 0.810396, 17.327598], [6.222158, 3.049759, 17.936848], [7.60388, 5.432188, 18.452861], [6.222158, -0.615009, 19.150473], [7.60388, 1.679706, 19.903802], [6.222158, 4.024888, 20.475578], [7.60388, 6.334565, 21.094363], [6.222158, 1.134048, 0.386601], [7.60388, 3.443725, 1.005386], [6.222158, 5.788907, 1.577162], [7.60388, 8.083622, 2.330491], [6.222158, 2.036425, 3.028103], [7.60388, 4.418855, 3.544117], [6.222158, 6.658217, 4.153366], [7.60388, 2.569524, 5.31462], [7.60388, 7.167087, 15.620691], [6.222158, 1.235042, 15.027738], [7.60388, 3.478372, 14.340976], [6.222158, 5.801239, 13.632337], [7.60388, -0.168265, 13.031997], [6.222158, 2.124905, 12.386437], [7.60388, 4.421318, 11.703993], [6.222158, 6.730437, 11.05559], [7.60388, 0.738176, 10.425375], [6.222158, 3.047296, 9.776971], [7.60388, 5.343708, 9.094527], [6.222158, 7.636878, 8.448967], [7.60388, 1.667375, 7.848627], [6.222158, 3.990242, 7.139988], [7.60388, 6.233572, 6.453226], [6.222158, 0.301526, 5.860273]]}, "relaxed_by_dft_angstrom": {"symbols": ["Pd", "Pd", "Pd", "Pd", "Pd", "Pd", "Pd", "Pd", "Pd", "Pd", "Pd", "Pd", "Pd", "Pd", "Pd", "Pd", "Pd", "Pd", "Pd", "Pd", "Pd", "Pd", "Pd", "Pd", "Pd", "Pd", "Pd", "Pd", "Pd", "Pd", "Pd", "Pd", "Pd", "Pd", "Pd", "Pd", "Pd", "Pd", "Pd", "Pd", "Pd", "Pd", "Pd", "Pd", "Pd", "Pd", "Pd", "Pd", "Pd", "Pd", "Pd", "Pd", "Pd", "Pd", "Pd", "Pd", "Pd", "Pd", "Pd", "Pd", "Pd", "Pd", "Pd", "Pd", "Pd", "Pd", "Pd", "Pd", "Pd", "Pd", "Pd", "Pd", "Pd", "Pd", "Pd", "Pd", "Pd", "Pd", "Pd", "Pd", "Pd", "Pd", "Pd", "Pd", "Pd", "Pd", "Pd", "Pd", "Pd", "Pd", "Pd", "Pd", "Pd", "Pd", "Pd", "Pd"], "cell": [[8.290332, 0.0, 0.0], [0.0, 8.290332, 0.0], [0.0, -0.829033, 21.45435]], "positions": [[0.69527, 4.89909, 16.166344], [2.076992, 0.810396, 17.327598], [0.69527, 3.049759, 17.936848], [2.076992, 5.432188, 18.452861], [0.69527, -0.615009, 19.150473], [2.076992, 1.679706, 19.903802], [0.69527, 4.024888, 20.475578], [2.076992, 6.334565, 21.094363], [0.69527, 1.134048, 0.386601], [2.076992, 3.443725, 1.005386], [0.69527, 5.788907, 1.577162], [2.076992, 8.083622, 2.330491], [0.69527, 2.036425, 3.028103], [2.076992, 4.418855, 3.544117], [0.69527, 6.658217, 4.153366], [2.076992, 2.569524, 5.31462], [2.076992, 7.167087, 15.620691], [0.69527, 1.235042, 15.027738], [2.076992, 3.478372, 14.340976], [0.69527, 5.801239, 13.632337], [2.076992, -0.168265, 13.031997], [0.69527, 2.124905, 12.386437], [2.076992, 4.421318, 11.703993], [0.69527, 6.730437, 11.05559], [2.076992, 0.738176, 10.425375], [0.69527, 3.047296, 9.776971], [2.076992, 5.343708, 9.094527], [0.69527, 7.636878, 8.448967], [2.076992, 1.667375, 7.848627], [0.69527, 3.990242, 7.139988], [2.076992, 6.233572, 6.453226], [0.69527, 0.301526, 5.860273], [3.458714, 4.89909, 16.166344], [4.840436, 0.810396, 17.327598], [3.458714, 3.049759, 17.936848], [4.840436, 5.432188, 18.452861], [3.458714, -0.615009, 19.150473], [4.840436, 1.679706, 19.903802], [3.458714, 4.024888, 20.475578], [4.840436, 6.334565, 21.094363], [3.458714, 1.134048, 0.386601], [4.840436, 3.443725, 1.005386], [3.458714, 5.788907, 1.577162], [4.840436, 8.083622, 2.330491], [3.458714, 2.036425, 3.028103], [4.840436, 4.418855, 3.544117], [3.458714, 6.658217, 4.153366], [4.840436, 2.569524, 5.31462], [4.840436, 7.167087, 15.620691], [3.458714, 1.235042, 15.027738], [4.840436, 3.478372, 14.340976], [3.458714, 5.801239, 13.632337], [4.840436, -0.168265, 13.031997], [3.458714, 2.124905, 12.386437], [4.840436, 4.421318, 11.703993], [3.458714, 6.730437, 11.05559], [4.840436, 0.738176, 10.425375], [3.458714, 3.047296, 9.776971], [4.840436, 5.343708, 9.094527], [3.458714, 7.636878, 8.448967], [4.840436, 1.667375, 7.848627], [3.458714, 3.990242, 7.139988], [4.840436, 6.233572, 6.453226], [3.458714, 0.301526, 5.860273], [6.222158, 4.89909, 16.166344], [7.60388, 0.810396, 17.327598], [6.222158, 3.049759, 17.936848], [7.60388, 5.432188, 18.452861], [6.222158, -0.615009, 19.150473], [7.60388, 1.679706, 19.903802], [6.222158, 4.024888, 20.475578], [7.60388, 6.334565, 21.094363], [6.222158, 1.134048, 0.386601], [7.60388, 3.443725, 1.005386], [6.222158, 5.788907, 1.577162], [7.60388, 8.083622, 2.330491], [6.222158, 2.036425, 3.028103], [7.60388, 4.418855, 3.544117], [6.222158, 6.658217, 4.153366], [7.60388, 2.569524, 5.31462], [7.60388, 7.167087, 15.620691], [6.222158, 1.235042, 15.027738], [7.60388, 3.478372, 14.340976], [6.222158, 5.801239, 13.632337], [7.60388, -0.168265, 13.031997], [6.222158, 2.124905, 12.386437], [7.60388, 4.421318, 11.703993], [6.222158, 6.730437, 11.05559], [7.60388, 0.738176, 10.425375], [6.222158, 3.047296, 9.776971], [7.60388, 5.343708, 9.094527], [6.222158, 7.636878, 8.448967], [7.60388, 1.667375, 7.848627], [6.222158, 3.990242, 7.139988], [7.60388, 6.233572, 6.453226], [6.222158, 0.301526, 5.860273]]}}, {"cell": "Σ9(221) tilt boundary with one Re", "site": "in place of one Pd, 0.1 Å from site 1, with like sites only 2.76 Å apart, 10 neighbours at 2.46–2.75 Å and the next at 3.83", "energy_from_the_grain_eV": -0.222, "k_mesh": [4, 4, 2], "energy_eV": -674518.7638250631, "stress_GPa": [[1.3982, -0.0, 0.0], [-0.0, 0.3532, -0.0271], [0.0, -0.0271, 0.0172]], "total_site_moment_bohr_magnetons": 0.0, "start_made_by": "relaxation in the learned potential PET-OMat", "start_angstrom": {"symbols": ["Re", "Pd", "Pd", "Pd", "Pd", "Pd", "Pd", "Pd", "Pd", "Pd", "Pd", "Pd", "Pd", "Pd", "Pd", "Pd", "Pd", "Pd", "Pd", "Pd", "Pd", "Pd", "Pd", "Pd", "Pd", "Pd", "Pd", "Pd", "Pd", "Pd", "Pd", "Pd", "Pd", "Pd", "Pd", "Pd", "Pd", "Pd", "Pd", "Pd", "Pd", "Pd", "Pd", "Pd", "Pd", "Pd", "Pd", "Pd", "Pd", "Pd", "Pd", "Pd", "Pd", "Pd", "Pd", "Pd", "Pd", "Pd", "Pd", "Pd", "Pd", "Pd", "Pd", "Pd", "Pd", "Pd", "Pd", "Pd", "Pd", "Pd", "Pd", "Pd", "Pd", "Pd", "Pd", "Pd", "Pd", "Pd", "Pd", "Pd", "Pd", "Pd", "Pd", "Pd", "Pd", "Pd", "Pd", "Pd", "Pd", "Pd", "Pd", "Pd", "Pd", "Pd", "Pd", "Pd"], "cell": [[8.290332, 0.0, 0.0], [0.0, 8.290332, 0.0], [0.0, -0.829033, 21.45435]], "positions": [[0.696214, 4.990058, 16.141717], [2.088895, 0.820386, 17.34405], [0.696214, 3.104608, 17.722837], [2.051718, 5.491117, 18.346073], [0.696214, -0.574976, 19.171667], [2.065612, 1.723388, 19.894431], [0.696214, 4.052737, 20.397018], [2.073835, 6.344344, 21.075538], [0.696214, 1.151336, 0.384768], [2.076337, 3.471, 0.984915], [0.696214, 5.803522, 1.557077], [2.075971, 8.094712, 2.332042], [0.696214, 2.05433, 3.019322], [2.077594, 4.428608, 3.531651], [0.696214, 6.663163, 4.154062], [2.075777, 2.581399, 5.316761], [2.058606, 7.097775, 15.707485], [0.696214, 1.172699, 15.051051], [2.037026, 3.462528, 14.445616], [0.696214, 5.768462, 13.701794], [2.0797, -0.193777, 13.061254], [0.696214, 2.103003, 12.425218], [2.076849, 4.402181, 11.741801], [0.696214, 6.712563, 11.089124], [2.076303, 0.726225, 10.441869], [0.696214, 3.039714, 9.805895], [2.075568, 5.339237, 9.114676], [0.696214, 7.635552, 8.45584], [2.076636, 1.668435, 7.858552], [0.696214, 3.991591, 7.156678], [2.077096, 6.236579, 6.460531], [0.696214, 0.30717, 5.863615], [3.431836, 4.860685, 16.159619], [4.84138, 0.814575, 17.338114], [3.464518, 3.053631, 17.955776], [4.84138, 5.470531, 18.421806], [3.459587, -0.59046, 19.167172], [4.84138, 1.707843, 19.922047], [3.457163, 4.066836, 20.451737], [4.84138, 6.358771, 21.097794], [3.455332, 1.151071, 0.392974], [4.84138, 3.466453, 1.006677], [3.459153, 5.808345, 1.570248], [4.84138, 8.098201, 2.338624], [3.458048, 2.051851, 3.027683], [4.84138, 4.43198, 3.542831], [3.457638, 6.666315, 4.156736], [4.84138, 2.578888, 5.317072], [4.84138, 7.139134, 15.647387], [3.460763, 1.203623, 15.036117], [4.84138, 3.47256, 14.336015], [3.461652, 5.793411, 13.641972], [4.84138, -0.174992, 13.038874], [3.452491, 2.119102, 12.40874], [4.84138, 4.413595, 11.708818], [3.459863, 6.721487, 11.065936], [4.84138, 0.727509, 10.425264], [3.458463, 3.038707, 9.791167], [4.84138, 5.339327, 9.101908], [3.45798, 7.633051, 8.453862], [4.84138, 1.667517, 7.852351], [3.458086, 3.991996, 7.150645], [4.84138, 6.23559, 6.456368], [3.45863, 0.30845, 5.865083], [6.250924, 4.860685, 16.159619], [7.593865, 0.820386, 17.34405], [6.218242, 3.053631, 17.955776], [7.631042, 5.491117, 18.346073], [6.223173, -0.59046, 19.167172], [7.617148, 1.723388, 19.894431], [6.225597, 4.066836, 20.451737], [7.608925, 6.344344, 21.075538], [6.227428, 1.151071, 0.392974], [7.606423, 3.471, 0.984915], [6.223607, 5.808345, 1.570248], [7.606789, 8.094712, 2.332042], [6.224712, 2.051851, 3.027683], [7.605166, 4.428608, 3.531651], [6.225122, 6.666315, 4.156736], [7.606983, 2.581399, 5.316761], [7.624154, 7.097775, 15.707485], [6.221997, 1.203623, 15.036117], [7.645734, 3.462528, 14.445616], [6.221108, 5.793411, 13.641972], [7.60306, -0.193777, 13.061254], [6.230269, 2.119102, 12.40874], [7.605911, 4.402181, 11.741801], [6.222897, 6.721487, 11.065936], [7.606457, 0.726225, 10.441869], [6.224297, 3.038707, 9.791167], [7.607192, 5.339237, 9.114676], [6.22478, 7.633051, 8.453862], [7.606124, 1.668435, 7.858552], [6.224674, 3.991996, 7.150645], [7.605664, 6.236579, 6.460531], [6.22413, 0.30845, 5.865083]]}, "relaxed_by_dft_angstrom": {"symbols": ["Re", "Pd", "Pd", "Pd", "Pd", "Pd", "Pd", "Pd", "Pd", "Pd", "Pd", "Pd", "Pd", "Pd", "Pd", "Pd", "Pd", "Pd", "Pd", "Pd", "Pd", "Pd", "Pd", "Pd", "Pd", "Pd", "Pd", "Pd", "Pd", "Pd", "Pd", "Pd", "Pd", "Pd", "Pd", "Pd", "Pd", "Pd", "Pd", "Pd", "Pd", "Pd", "Pd", "Pd", "Pd", "Pd", "Pd", "Pd", "Pd", "Pd", "Pd", "Pd", "Pd", "Pd", "Pd", "Pd", "Pd", "Pd", "Pd", "Pd", "Pd", "Pd", "Pd", "Pd", "Pd", "Pd", "Pd", "Pd", "Pd", "Pd", "Pd", "Pd", "Pd", "Pd", "Pd", "Pd", "Pd", "Pd", "Pd", "Pd", "Pd", "Pd", "Pd", "Pd", "Pd", "Pd", "Pd", "Pd", "Pd", "Pd", "Pd", "Pd", "Pd", "Pd", "Pd", "Pd"], "cell": [[8.290332, 0.0, 0.0], [0.0, 8.290332, 0.0], [0.0, -0.829033, 21.45435]], "positions": [[0.696214, 4.983499, 16.149832], [2.088551, 0.801096, 17.34678], [0.696214, 3.094497, 17.718308], [2.052872, 5.473123, 18.346336], [0.696214, -0.588031, 19.172748], [2.06535, 1.722863, 19.889164], [0.696214, 4.051106, 20.396139], [2.074541, 6.341413, 21.080659], [0.696214, 1.153404, 0.376439], [2.075892, 3.473468, 0.985995], [0.696214, 5.805397, 1.555453], [2.07738, 8.104496, 2.324258], [0.696214, 2.06444, 3.021783], [2.076725, 4.438533, 3.536776], [0.696214, 6.683387, 4.146231], [2.075478, 2.582068, 5.318769], [2.054767, 7.08784, 15.701234], [0.696214, 1.161122, 15.051031], [2.035981, 3.461712, 14.458257], [0.696214, 5.757434, 13.705344], [2.078905, -0.195124, 13.058778], [0.696214, 2.111277, 12.435561], [2.077414, 4.402652, 11.746192], [0.696214, 6.708077, 11.085645], [2.076851, 0.730425, 10.455501], [0.696214, 3.038238, 9.806812], [2.075844, 5.335697, 9.110221], [0.696214, 7.632789, 8.465095], [2.075984, 1.666041, 7.866271], [0.696214, 3.989242, 7.160695], [2.07586, 6.237101, 6.452456], [0.696214, 0.309229, 5.875527], [3.446178, 4.877625, 16.157791], [4.84138, 0.791424, 17.345084], [3.464264, 3.040276, 17.937225], [4.84138, 5.454913, 18.429484], [3.45952, -0.600569, 19.175869], [4.84138, 1.709017, 19.922922], [3.455484, 4.064139, 20.444314], [4.84138, 6.356458, 21.105446], [3.456784, 1.157056, 0.390222], [4.84138, 3.474228, 1.009934], [3.458763, 5.809198, 1.569252], [4.84138, 8.106179, 2.3371], [3.457904, 2.063006, 3.030815], [4.84138, 4.442666, 3.549317], [3.456232, 6.684976, 4.150556], [4.84138, 2.579812, 5.318418], [4.84138, 7.151418, 15.618218], [3.457634, 1.204406, 15.042889], [4.84138, 3.474477, 14.336653], [3.464019, 5.795731, 13.629693], [4.84138, -0.169861, 13.026509], [3.450983, 2.125355, 12.417573], [4.84138, 4.414983, 11.706781], [3.458094, 6.719002, 11.053349], [4.84138, 0.734796, 10.433666], [3.457884, 3.039917, 9.78968], [4.84138, 5.336031, 9.092992], [3.458316, 7.631627, 8.456041], [4.84138, 1.666193, 7.85803], [3.457809, 3.990621, 7.150778], [4.84138, 6.234945, 6.44556], [3.459502, 0.311582, 5.874452], [6.236582, 4.877625, 16.157791], [7.594209, 0.801096, 17.34678], [6.218496, 3.040276, 17.937225], [7.629888, 5.473123, 18.346336], [6.22324, -0.600569, 19.175869], [7.61741, 1.722863, 19.889164], [6.227276, 4.064139, 20.444314], [7.608219, 6.341413, 21.080659], [6.225976, 1.157056, 0.390222], [7.606868, 3.473468, 0.985995], [6.223997, 5.809198, 1.569252], [7.60538, 8.104496, 2.324258], [6.224856, 2.063006, 3.030815], [7.606035, 4.438533, 3.536776], [6.226528, 6.684976, 4.150556], [7.607282, 2.582068, 5.318769], [7.627993, 7.08784, 15.701234], [6.225126, 1.204406, 15.042889], [7.646779, 3.461712, 14.458257], [6.218741, 5.795731, 13.629693], [7.603855, -0.195124, 13.058778], [6.231777, 2.125355, 12.417573], [7.605346, 4.402652, 11.746192], [6.224666, 6.719002, 11.053349], [7.605909, 0.730425, 10.455501], [6.224876, 3.039917, 9.78968], [7.606916, 5.335697, 9.110221], [6.224444, 7.631627, 8.456041], [7.606776, 1.666041, 7.866271], [6.224951, 3.990621, 7.150778], [7.6069, 6.237101, 6.452456], [6.223258, 0.311582, 5.874452]]}}, {"cell": "Σ9(221) tilt boundary with one Re", "site": "in place of one Pd, 0.0 Å from site 9, with like sites only 2.75 Å apart, 12 neighbours at 2.67–2.77 Å and the next at 3.87", "energy_from_the_grain_eV": 0.062, "k_mesh": [4, 4, 2], "energy_eV": -674518.4849623063, "stress_GPa": [[1.499, -0.0, 0.0], [-0.0, 0.3712, 0.1152], [0.0, 0.1152, -0.3072]], "total_site_moment_bohr_magnetons": 0.0, "start_made_by": "relaxation in the learned potential PET-OMat", "start_angstrom": {"symbols": ["Pd", "Pd", "Pd", "Pd", "Pd", "Pd", "Pd", "Pd", "Pd", "Pd", "Pd", "Pd", "Pd", "Pd", "Pd", "Pd", "Pd", "Pd", "Pd", "Pd", "Pd", "Pd", "Pd", "Pd", "Pd", "Pd", "Pd", "Pd", "Pd", "Pd", "Pd", "Pd", "Pd", "Pd", "Pd", "Pd", "Pd", "Pd", "Pd", "Pd", "Pd", "Pd", "Pd", "Pd", "Pd", "Pd", "Pd", "Pd", "Pd", "Pd", "Pd", "Pd", "Pd", "Pd", "Pd", "Pd", "Pd", "Pd", "Pd", "Pd", "Pd", "Pd", "Pd", "Pd", "Pd", "Pd", "Pd", "Pd", "Pd", "Pd", "Pd", "Re", "Pd", "Pd", "Pd", "Pd", "Pd", "Pd", "Pd", "Pd", "Pd", "Pd", "Pd", "Pd", "Pd", "Pd", "Pd", "Pd", "Pd", "Pd", "Pd", "Pd", "Pd", "Pd", "Pd", "Pd"], "cell": [[8.290332, 0.0, 0.0], [0.0, 8.290332, 0.0], [0.0, -0.829033, 21.45435]], "positions": [[0.690021, 4.911274, 16.177127], [2.076349, 0.820753, 17.346413], [0.698671, 3.058634, 17.942259], [2.08167, 5.441589, 18.445986], [0.674165, -0.624337, 19.210317], [2.074014, 1.690732, 19.914961], [0.673183, 4.080459, 20.480328], [2.033391, 6.335106, 21.107203], [0.671662, 1.090446, 0.369078], [2.071442, 3.447988, 0.997467], [0.671211, 5.808858, 1.553587], [2.082125, 8.091605, 2.351331], [0.695186, 2.032392, 3.019957], [2.083675, 4.42763, 3.52844], [0.693197, 6.64888, 4.158348], [2.072668, 2.575989, 5.31008], [2.079505, 7.170314, 15.638486], [0.69724, 1.237192, 15.040943], [2.076139, 3.476708, 14.343494], [0.696439, 5.803949, 13.64248], [2.076441, -0.167168, 13.04017], [0.695739, 2.126428, 12.393141], [2.077856, 4.424, 11.708815], [0.696334, 6.733738, 11.063624], [2.077469, 0.742168, 10.42938], [0.695872, 3.050618, 9.780501], [2.078086, 5.347919, 9.099701], [0.695955, 7.642643, 8.454354], [2.077305, 1.672993, 7.848], [0.695722, 3.995796, 7.141237], [2.07738, 6.242365, 6.463139], [0.696932, 0.303898, 5.858066], [3.459658, 4.893777, 16.161379], [4.842968, 0.820753, 17.346413], [3.459658, 3.056743, 17.946811], [4.837646, 5.441589, 18.445986], [3.459658, -0.620837, 19.161863], [4.845302, 1.690732, 19.914961], [3.459658, 4.040485, 20.480038], [4.885925, 6.335106, 21.107203], [3.459658, 1.127375, 0.391076], [4.847875, 3.447988, 0.997467], [3.459658, 5.813904, 1.581275], [4.837191, 8.091605, 2.351331], [3.459658, 2.05193, 3.02536], [4.835641, 4.42763, 3.52844], [3.459658, 6.654488, 4.169981], [4.846649, 2.575989, 5.31008], [4.839811, 7.170314, 15.638486], [3.459658, 1.230927, 15.027051], [4.843177, 3.476708, 14.343494], [3.459658, 5.804869, 13.638243], [4.842875, -0.167168, 13.04017], [3.459658, 2.125778, 12.387935], [4.84146, 4.424, 11.708815], [3.459658, 6.734701, 11.06166], [4.841847, 0.742168, 10.42938], [3.459658, 3.050888, 9.778411], [4.84123, 5.347919, 9.099701], [3.459658, 7.644126, 8.454268], [4.842011, 1.672993, 7.848], [3.459658, 3.995223, 7.138343], [4.841936, 6.242365, 6.463139], [3.459658, 0.311785, 5.860636], [6.229295, 4.911274, 16.177127], [7.604824, 0.815176, 17.34686], [6.220645, 3.058634, 17.942259], [7.604824, 5.440677, 18.51537], [6.245151, -0.624337, 19.210317], [7.604824, 1.708917, 19.908455], [6.246133, 4.080459, 20.480328], [7.604824, 6.319029, 21.093935], [6.247655, 1.090446, 0.369078], [7.604824, 3.433093, 1.003147], [6.248105, 5.808858, 1.553587], [7.604824, 8.055587, 2.276365], [6.224131, 2.032392, 3.019957], [7.604824, 4.41058, 3.535867], [6.226119, 6.64888, 4.158348], [7.604824, 2.568386, 5.315696], [7.604824, 7.175714, 15.631534], [6.222076, 1.237192, 15.040943], [7.604824, 3.480345, 14.351751], [6.222878, 5.803949, 13.64248], [7.604824, -0.164879, 13.041093], [6.223577, 2.126428, 12.393141], [7.604824, 4.423321, 11.711512], [6.222982, 6.733738, 11.063624], [7.604824, 0.741819, 10.431067], [6.223444, 3.050618, 9.780501], [7.604824, 5.34806, 9.10083], [6.223361, 7.642643, 8.454354], [7.604824, 1.67136, 7.850274], [6.223595, 3.995796, 7.141237], [7.604824, 6.241027, 6.460152], [6.222384, 0.303898, 5.858066]]}, "relaxed_by_dft_angstrom": {"symbols": ["Pd", "Pd", "Pd", "Pd", "Pd", "Pd", "Pd", "Pd", "Pd", "Pd", "Pd", "Pd", "Pd", "Pd", "Pd", "Pd", "Pd", "Pd", "Pd", "Pd", "Pd", "Pd", "Pd", "Pd", "Pd", "Pd", "Pd", "Pd", "Pd", "Pd", "Pd", "Pd", "Pd", "Pd", "Pd", "Pd", "Pd", "Pd", "Pd", "Pd", "Pd", "Pd", "Pd", "Pd", "Pd", "Pd", "Pd", "Pd", "Pd", "Pd", "Pd", "Pd", "Pd", "Pd", "Pd", "Pd", "Pd", "Pd", "Pd", "Pd", "Pd", "Pd", "Pd", "Pd", "Pd", "Pd", "Pd", "Pd", "Pd", "Pd", "Pd", "Re", "Pd", "Pd", "Pd", "Pd", "Pd", "Pd", "Pd", "Pd", "Pd", "Pd", "Pd", "Pd", "Pd", "Pd", "Pd", "Pd", "Pd", "Pd", "Pd", "Pd", "Pd", "Pd", "Pd", "Pd"], "cell": [[8.290332, 0.0, 0.0], [0.0, 8.290332, 0.0], [0.0, -0.829033, 21.45435]], "positions": [[0.685812, 4.920006, 16.178777], [2.072099, 0.792728, 17.35821], [0.701107, 3.050614, 17.932138], [2.087059, 5.426114, 18.445419], [0.674123, -0.64062, 19.214169], [2.071192, 1.694975, 19.912645], [0.672813, 4.078362, 20.479789], [2.039891, 6.331734, 21.113583], [0.671177, 1.091644, 0.360352], [2.06815, 3.451219, 1.000436], [0.668346, 5.807111, 1.548806], [2.08659, 8.097322, 2.344264], [0.696426, 2.0358, 3.020227], [2.082222, 4.43688, 3.533946], [0.692599, 6.667534, 4.148905], [2.07331, 2.576591, 5.311334], [2.080086, 7.170066, 15.624146], [0.698405, 1.239284, 15.053681], [2.075447, 3.480489, 14.349499], [0.696156, 5.805683, 13.634975], [2.076867, -0.162953, 13.036642], [0.696107, 2.131686, 12.402833], [2.077969, 4.422716, 11.711179], [0.69597, 6.729372, 11.053851], [2.077623, 0.746317, 10.440491], [0.69605, 3.050641, 9.779358], [2.077549, 5.344319, 9.093035], [0.695924, 7.641518, 8.458675], [2.076877, 1.672664, 7.855061], [0.695925, 3.994382, 7.139984], [2.075935, 6.243749, 6.453937], [0.696093, 0.307718, 5.868486], [3.459658, 4.899335, 16.159484], [4.847217, 0.792728, 17.35821], [3.459658, 3.040726, 17.92975], [4.832257, 5.426114, 18.445419], [3.459658, -0.629419, 19.170425], [4.848124, 1.694975, 19.912645], [3.459658, 4.034439, 20.475991], [4.879425, 6.331734, 21.113583], [3.459658, 1.138633, 0.386196], [4.851166, 3.451219, 1.000436], [3.459658, 5.810067, 1.582094], [4.832726, 8.097322, 2.344264], [3.459658, 2.062146, 3.028606], [4.837094, 4.43688, 3.533946], [3.459658, 6.673225, 4.168068], [4.846006, 2.576591, 5.311334], [4.83923, 7.170066, 15.624146], [3.459658, 1.234435, 15.041961], [4.843869, 3.480489, 14.349499], [3.459658, 5.807565, 13.630319], [4.84245, -0.162953, 13.036642], [3.459658, 2.130456, 12.398351], [4.841347, 4.422716, 11.711179], [3.459658, 6.72949, 11.051884], [4.841693, 0.746317, 10.440491], [3.459658, 3.051144, 9.777385], [4.841767, 5.344319, 9.093035], [3.459658, 7.643059, 8.459858], [4.842439, 1.672664, 7.855061], [3.459658, 3.996376, 7.137961], [4.843382, 6.243749, 6.453937], [3.459658, 0.316463, 5.875297], [6.233504, 4.920006, 16.178777], [7.604824, 0.797841, 17.357235], [6.21821, 3.050614, 17.932138], [7.604824, 5.431789, 18.519141], [6.245193, -0.64062, 19.214169], [7.604824, 1.711733, 19.905342], [6.246503, 4.078362, 20.479789], [7.604824, 6.32225, 21.095112], [6.248139, 1.091644, 0.360352], [7.604824, 3.426826, 1.004523], [6.25097, 5.807111, 1.548806], [7.604824, 8.056391, 2.261134], [6.22289, 2.0358, 3.020227], [7.604824, 4.418426, 3.536606], [6.226717, 6.667534, 4.148905], [7.604824, 2.569052, 5.314667], [7.604824, 7.178581, 15.617169], [6.220911, 1.239284, 15.053681], [7.604824, 3.481589, 14.355536], [6.22316, 5.805683, 13.634975], [7.604824, -0.162143, 13.037359], [6.223209, 2.131686, 12.402833], [7.604824, 4.422294, 11.71471], [6.223346, 6.729372, 11.053851], [7.604824, 0.746582, 10.442735], [6.223266, 3.050641, 9.779358], [7.604824, 5.343569, 9.09336], [6.223392, 7.641518, 8.458675], [7.604824, 1.670624, 7.857404], [6.223391, 3.994382, 7.139984], [7.604824, 6.242611, 6.451745], [6.223223, 0.307718, 5.868486]]}}, {"cell": "Σ9(221) tilt boundary with one Re", "site": "in place of one Pd, 0.0 Å from site 10, with like sites only 2.76 Å apart, 12 neighbours at 2.66–2.74 Å and the next at 3.87", "energy_from_the_grain_eV": 0.13, "k_mesh": [4, 4, 2], "energy_eV": -674518.4163478211, "stress_GPa": [[1.4624, -0.0, 0.0], [-0.0, 0.4554, 0.1423], [0.0, 0.1423, -0.3401]], "total_site_moment_bohr_magnetons": 0.0, "start_made_by": "relaxation in the learned potential PET-OMat", "start_angstrom": {"symbols": ["Pd", "Pd", "Pd", "Pd", "Pd", "Pd", "Pd", "Pd", "Pd", "Pd", "Pd", "Pd", "Pd", "Pd", "Pd", "Pd", "Pd", "Pd", "Pd", "Pd", "Pd", "Pd", "Pd", "Pd", "Pd", "Pd", "Pd", "Pd", "Pd", "Pd", "Pd", "Pd", "Pd", "Pd", "Pd", "Pd", "Pd", "Pd", "Pd", "Pd", "Pd", "Pd", "Pd", "Pd", "Pd", "Pd", "Pd", "Pd", "Pd", "Pd", "Pd", "Pd", "Pd", "Pd", "Pd", "Pd", "Pd", "Pd", "Pd", "Pd", "Pd", "Pd", "Pd", "Pd", "Pd", "Pd", "Pd", "Pd", "Pd", "Pd", "Pd", "Pd", "Pd", "Pd", "Pd", "Pd", "Pd", "Pd", "Pd", "Pd", "Pd", "Pd", "Pd", "Pd", "Pd", "Pd", "Pd", "Pd", "Pd", "Pd", "Pd", "Pd", "Re", "Pd", "Pd", "Pd"], "cell": [[8.290332, 0.0, 0.0], [0.0, 8.290332, 0.0], [0.0, -0.829033, 21.45435]], "positions": [[0.696063, 4.880361, 16.158869], [2.076163, 0.829242, 17.330689], [0.69556, 3.065347, 17.954977], [2.077148, 5.455489, 18.446544], [0.695873, -0.593443, 19.156394], [2.07796, 1.699349, 19.912979], [0.695506, 4.050475, 20.482961], [2.077387, 6.356471, 21.100286], [0.696385, 1.157704, 0.39395], [2.07738, 3.472104, 1.011379], [0.694462, 5.811454, 1.589692], [2.078862, 8.108076, 2.340233], [0.697269, 2.064033, 3.029396], [2.077395, 4.448286, 3.559478], [0.693514, 6.687508, 4.163868], [2.083304, 2.57325, 5.306844], [2.076961, 7.161103, 15.643366], [0.693989, 1.222222, 15.023407], [2.077156, 3.468602, 14.331607], [0.696037, 5.795606, 13.63484], [2.079016, -0.180271, 13.04475], [0.694968, 2.112904, 12.373844], [2.073143, 4.402922, 11.691354], [0.697035, 6.726678, 11.05836], [2.084773, 0.71889, 10.442445], [0.666416, 3.010409, 9.735226], [2.070871, 5.337282, 9.094309], [0.670952, 7.672101, 8.442236], [2.030916, 1.656666, 7.859167], [0.672153, 3.925549, 7.163316], [2.07325, 6.217859, 6.467539], [0.692864, 0.318323, 5.914667], [3.459658, 4.884009, 16.163837], [4.843153, 0.829242, 17.330689], [3.459658, 3.064011, 17.953219], [4.842168, 5.455489, 18.446544], [3.459658, -0.594721, 19.155686], [4.841356, 1.699349, 19.912979], [3.459658, 4.050654, 20.481137], [4.841929, 6.356471, 21.100286], [3.459658, 1.156025, 0.391218], [4.841936, 3.472104, 1.011379], [3.459658, 5.814673, 1.588395], [4.840454, 8.108076, 2.340233], [3.459658, 2.069038, 3.020071], [4.841921, 4.448286, 3.559478], [3.459658, 6.685197, 4.170479], [4.836012, 2.57325, 5.306844], [4.842355, 7.161103, 15.643366], [3.459658, 1.22757, 15.032905], [4.842159, 3.468602, 14.331607], [3.459658, 5.795812, 13.646506], [4.8403, -0.180271, 13.04475], [3.459658, 2.112141, 12.393168], [4.846173, 4.402922, 11.691354], [3.459658, 6.707787, 11.068129], [4.834543, 0.71889, 10.442445], [3.459658, 3.017092, 9.77776], [4.848445, 5.337282, 9.094309], [3.459658, 7.633235, 8.45865], [4.888399, 1.656666, 7.859167], [3.459658, 3.969672, 7.153454], [4.846066, 6.217859, 6.467539], [3.459658, 0.319301, 5.888752], [6.223253, 4.880361, 16.158869], [7.604824, 0.829628, 17.328985], [6.223756, 3.065347, 17.954977], [7.604824, 5.456967, 18.444032], [6.223443, -0.593443, 19.156394], [7.604824, 1.700104, 19.915834], [6.22381, 4.050475, 20.482961], [7.604824, 6.357023, 21.099903], [6.222931, 1.157704, 0.39395], [7.604824, 3.473304, 1.021966], [6.224854, 5.811454, 1.589692], [7.604824, 8.109352, 2.336158], [6.222047, 2.064033, 3.029396], [7.604824, 4.436585, 3.587411], [6.225802, 6.687508, 4.163868], [7.604824, 2.523743, 5.323394], [7.604824, 7.157297, 15.645121], [6.225327, 1.222222, 15.023407], [7.604824, 3.46715, 14.323814], [6.223279, 5.795606, 13.63484], [7.604824, -0.175383, 13.024986], [6.224348, 2.112904, 12.373844], [7.604824, 4.415851, 11.690077], [6.222281, 6.726678, 11.05836], [7.604824, 0.742605, 10.374509], [6.2529, 3.010409, 9.735226], [7.604824, 5.353037, 9.093163], [6.248364, 7.672101, 8.442236], [7.604824, 1.644267, 7.836745], [6.247162, 3.925549, 7.163316], [7.604824, 6.199349, 6.447661], [6.226451, 0.318323, 5.914667]]}, "relaxed_by_dft_angstrom": {"symbols": ["Pd", "Pd", "Pd", "Pd", "Pd", "Pd", "Pd", "Pd", "Pd", "Pd", "Pd", "Pd", "Pd", "Pd", "Pd", "Pd", "Pd", "Pd", "Pd", "Pd", "Pd", "Pd", "Pd", "Pd", "Pd", "Pd", "Pd", "Pd", "Pd", "Pd", "Pd", "Pd", "Pd", "Pd", "Pd", "Pd", "Pd", "Pd", "Pd", "Pd", "Pd", "Pd", "Pd", "Pd", "Pd", "Pd", "Pd", "Pd", "Pd", "Pd", "Pd", "Pd", "Pd", "Pd", "Pd", "Pd", "Pd", "Pd", "Pd", "Pd", "Pd", "Pd", "Pd", "Pd", "Pd", "Pd", "Pd", "Pd", "Pd", "Pd", "Pd", "Pd", "Pd", "Pd", "Pd", "Pd", "Pd", "Pd", "Pd", "Pd", "Pd", "Pd", "Pd", "Pd", "Pd", "Pd", "Pd", "Pd", "Pd", "Pd", "Pd", "Pd", "Re", "Pd", "Pd", "Pd"], "cell": [[8.290332, 0.0, 0.0], [0.0, 8.290332, 0.0], [0.0, -0.829033, 21.45435]], "positions": [[0.693907, 4.887012, 16.158755], [2.075793, 0.810036, 17.337046], [0.695422, 3.054154, 17.945922], [2.077016, 5.442445, 18.443989], [0.695856, -0.604136, 19.161098], [2.077219, 1.697616, 19.913232], [0.695588, 4.047086, 20.479268], [2.077839, 6.353817, 21.104573], [0.696818, 1.160475, 0.392576], [2.076245, 3.475025, 1.01309], [0.693756, 5.81539, 1.586987], [2.077699, 8.117563, 2.338621], [0.697228, 2.075439, 3.035748], [2.075445, 4.459574, 3.563298], [0.696163, 6.701498, 4.159138], [2.09023, 2.571607, 5.304255], [2.078736, 7.158858, 15.633573], [0.694621, 1.221355, 15.029098], [2.075489, 3.471139, 14.333999], [0.69563, 5.798461, 13.625189], [2.078633, -0.178438, 13.045691], [0.693738, 2.117929, 12.376138], [2.073618, 4.403201, 11.693254], [0.696991, 6.727209, 11.046389], [2.088398, 0.721593, 10.456325], [0.666634, 3.010666, 9.731215], [2.067272, 5.336792, 9.089595], [0.669253, 7.676523, 8.446733], [2.035459, 1.656004, 7.866753], [0.673085, 3.919014, 7.162544], [2.071301, 6.21079, 6.463331], [0.690618, 0.31541, 5.922024], [3.459658, 4.885985, 16.163769], [4.843522, 0.810036, 17.337046], [3.459658, 3.051984, 17.946427], [4.8423, 5.442445, 18.443989], [3.459658, -0.606121, 19.159254], [4.842097, 1.697616, 19.913232], [3.459658, 4.047994, 20.476303], [4.841476, 6.353817, 21.104573], [3.459658, 1.157896, 0.38588], [4.843071, 3.475025, 1.01309], [3.459658, 5.816147, 1.588065], [4.841617, 8.117563, 2.338621], [3.459658, 2.083527, 3.016396], [4.843871, 4.459574, 3.563298], [3.459658, 6.703867, 4.16769], [4.829086, 2.571607, 5.304255], [4.84058, 7.158858, 15.633573], [3.459658, 1.232775, 15.044921], [4.843827, 3.471139, 14.333999], [3.459658, 5.79462, 13.640998], [4.840683, -0.178438, 13.045691], [3.459658, 2.115562, 12.40325], [4.845698, 4.403201, 11.693254], [3.459658, 6.704175, 11.062036], [4.830918, 0.721593, 10.456325], [3.459658, 3.019093, 9.77835], [4.852044, 5.336792, 9.089595], [3.459658, 7.631181, 8.468792], [4.883857, 1.656004, 7.866753], [3.459658, 3.965723, 7.158849], [4.848015, 6.21079, 6.463331], [3.459658, 0.316163, 5.907327], [6.225409, 4.887012, 16.158755], [7.604824, 0.809828, 17.334239], [6.223893, 3.054154, 17.945922], [7.604824, 5.442416, 18.446587], [6.22346, -0.604136, 19.161098], [7.604824, 1.6977, 19.917397], [6.223728, 4.047086, 20.479268], [7.604824, 6.356427, 21.104885], [6.222497, 1.160475, 0.392576], [7.604824, 3.476293, 1.024321], [6.225559, 5.81539, 1.586987], [7.604824, 8.119349, 2.33795], [6.222088, 2.075439, 3.035748], [7.604824, 4.44793, 3.591311], [6.223153, 6.701498, 4.159138], [7.604824, 2.529045, 5.330717], [7.604824, 7.159398, 15.624933], [6.224695, 1.221355, 15.029098], [7.604824, 3.470556, 14.323555], [6.223686, 5.798461, 13.625189], [7.604824, -0.171384, 13.013541], [6.225578, 2.117929, 12.376138], [7.604824, 4.416377, 11.684837], [6.222324, 6.727209, 11.046389], [7.604824, 0.754261, 10.37537], [6.252682, 3.010666, 9.731215], [7.604824, 5.355936, 9.085214], [6.250063, 7.676523, 8.446733], [7.604824, 1.633421, 7.83338], [6.246231, 3.919014, 7.162544], [7.604824, 6.187137, 6.43963], [6.228698, 0.31541, 5.922024]]}}, {"cell": "clean Σ5(100) twist boundary", "k_mesh": [4, 4, 2], "energy_eV": -698565.9906423743, "stress_GPa": [[2.1605, 0.0, -0.0], [0.0, 2.1605, -0.0], [-0.0, -0.0, -0.3227]], "total_site_moment_bohr_magnetons": 0.0, "start_made_by": "relaxation in the learned potential PET-OMat", "start_angstrom": {"symbols": ["Pd", "Pd", "Pd", "Pd", "Pd", "Pd", "Pd", "Pd", "Pd", "Pd", "Pd", "Pd", "Pd", "Pd", "Pd", "Pd", "Pd", "Pd", "Pd", "Pd", "Pd", "Pd", "Pd", "Pd", "Pd", "Pd", "Pd", "Pd", "Pd", "Pd", "Pd", "Pd", "Pd", "Pd", "Pd", "Pd", "Pd", "Pd", "Pd", "Pd", "Pd", "Pd", "Pd", "Pd", "Pd", "Pd", "Pd", "Pd", "Pd", "Pd", "Pd", "Pd", "Pd", "Pd", "Pd", "Pd", "Pd", "Pd", "Pd", "Pd", "Pd", "Pd", "Pd", "Pd", "Pd", "Pd", "Pd", "Pd", "Pd", "Pd", "Pd", "Pd", "Pd", "Pd", "Pd", "Pd", "Pd", "Pd", "Pd", "Pd", "Pd", "Pd", "Pd", "Pd", "Pd", "Pd", "Pd", "Pd", "Pd", "Pd", "Pd", "Pd", "Pd", "Pd", "Pd", "Pd", "Pd", "Pd", "Pd", "Pd"], "cell": [[8.290332, -2.763444, 0.0], [2.763444, 8.290332, 0.0], [0.0, 0.0, 20.149965]], "positions": [[8.56476, 2.975949, 16.29639], [3.108449, 2.921573, 16.29639], [2.983496, 5.668816, 16.29639], [0.290629, 0.087552, 16.29639], [8.57286, 0.150028, 16.052648], [9.954582, 4.295194, 18.255777], [4.441888, 4.322598, 18.193083], [7.218542, 1.517556, 18.193083], [1.636847, 1.545944, 18.193083], [1.650056, 4.267791, 18.193083], [0.291042, 0.158407, 0.010565], [8.57286, 0.150028, 0.010565], [8.564347, 2.905094, 0.010565], [3.037594, 2.921986, 0.010565], [3.054351, 5.668403, 0.010565], [1.636847, 1.545944, 1.978013], [1.650056, 4.267791, 1.978013], [9.954582, 4.295194, 1.915319], [4.441888, 4.322598, 1.978013], [7.218542, 1.517556, 1.978013], [3.108449, 2.921573, 3.874706], [2.983496, 5.668816, 3.874706], [5.817517, 2.850996, 3.874706], [8.57286, 0.150028, 4.118448], [8.56476, 2.975949, 3.874706], [8.25255, 2.039318, 13.949689], [2.171818, 3.233783, 13.949689], [9.954582, 4.295194, 14.193431], [6.683571, -0.170282, 13.949689], [0.602839, 1.024183, 13.949689], [1.945682, 5.154667, 12.052995], [4.146263, 3.435722, 12.052995], [6.331666, 1.813182, 12.052995], [8.57286, 0.150028, 11.990302], [8.050611, 4.013763, 12.052995], [6.626639, -0.1281, 10.085548], [0.560657, 0.967251, 10.085548], [8.294732, 2.09625, 10.085548], [2.22875, 3.191601, 10.085548], [9.954582, 4.295194, 10.085548], [8.57286, 0.150028, 8.180794], [2.523723, 1.250319, 8.118101], [1.945682, 5.154667, 8.118101], [4.146263, 3.435722, 8.118101], [6.331666, 1.813182, 8.118101], [2.171818, 3.233783, 6.221407], [9.954582, 4.295194, 5.977665], [6.683571, -0.170282, 6.221407], [0.602839, 1.024183, 6.221407], [8.25255, 2.039318, 6.221407], [3.037872, 0.212505, 16.29639], [8.635337, 5.685017, 16.29639], [5.74694, 0.141928, 16.29639], [5.817517, 2.850996, 16.29639], [5.809416, 5.676916, 16.052648], [4.427694, 1.53175, 18.255777], [7.205332, -1.20429, 18.193083], [4.455098, 7.044445, 18.193083], [7.163735, 4.309388, 18.193083], [4.4135, -1.259097, 18.193083], [5.81793, 2.921851, 0.010565], [5.809416, 5.676916, 0.010565], [3.037459, 0.14165, 0.010565], [8.564482, 5.68543, 0.010565], [5.817795, 0.141515, 0.010565], [7.163735, 4.309388, 1.978013], [4.4135, -1.259097, 1.978013], [4.427694, 1.53175, 1.915319], [7.205332, -1.20429, 1.978013], [4.455098, 7.044445, 1.978013], [8.635337, 5.685017, 3.874706], [5.74694, 0.141928, 3.874706], [0.290629, 0.087552, 3.874706], [5.809416, 5.676916, 4.118448], [3.037872, 0.212505, 3.874706], [2.725662, -0.724126, 13.949689], [7.698706, 5.997227, 13.949689], [4.427694, 1.53175, 14.193431], [3.920127, 5.356606, 13.949689], [6.129727, 3.787627, 13.949689], [4.709126, -0.372221, 12.052995], [6.909707, -2.091166, 12.052995], [3.568222, 7.34007, 12.052995], [5.809416, 5.676916, 11.990302], [2.523723, 1.250319, 12.052995], [3.863195, 5.398788, 10.085548], [6.087545, 3.730695, 10.085548], [2.767844, -0.667194, 10.085548], [7.755638, 5.955045, 10.085548], [4.427694, 1.53175, 10.085548], [5.809416, 5.676916, 8.180794], [8.050611, 4.013763, 8.118101], [4.709126, -0.372221, 8.118101], [6.909707, -2.091166, 8.118101], [3.568222, 7.34007, 8.118101], [7.698706, 5.997227, 6.221407], [4.427694, 1.53175, 5.977665], [3.920127, 5.356606, 6.221407], [6.129727, 3.787627, 6.221407], [2.725662, -0.724126, 6.221407]]}, "relaxed_by_dft_angstrom": {"symbols": ["Pd", "Pd", "Pd", "Pd", "Pd", "Pd", "Pd", "Pd", "Pd", "Pd", "Pd", "Pd", "Pd", "Pd", "Pd", "Pd", "Pd", "Pd", "Pd", "Pd", "Pd", "Pd", "Pd", "Pd", "Pd", "Pd", "Pd", "Pd", "Pd", "Pd", "Pd", "Pd", "Pd", "Pd", "Pd", "Pd", "Pd", "Pd", "Pd", "Pd", "Pd", "Pd", "Pd", "Pd", "Pd", "Pd", "Pd", "Pd", "Pd", "Pd", "Pd", "Pd", "Pd", "Pd", "Pd", "Pd", "Pd", "Pd", "Pd", "Pd", "Pd", "Pd", "Pd", "Pd", "Pd", "Pd", "Pd", "Pd", "Pd", "Pd", "Pd", "Pd", "Pd", "Pd", "Pd", "Pd", "Pd", "Pd", "Pd", "Pd", "Pd", "Pd", "Pd", "Pd", "Pd", "Pd", "Pd", "Pd", "Pd", "Pd", "Pd", "Pd", "Pd", "Pd", "Pd", "Pd", "Pd", "Pd", "Pd", "Pd"], "cell": [[8.290332, -2.763444, 0.0], [2.763444, 8.290332, 0.0], [0.0, 0.0, 20.149965]], "positions": [[8.561936, 2.984952, 16.293233], [3.117452, 2.924397, 16.293233], [2.974493, 5.665992, 16.293233], [0.293453, 0.078549, 16.293233], [8.57286, 0.150028, 16.050389], [9.954582, 4.295194, 18.257148], [4.439693, 4.324836, 18.194437], [7.22078, 1.519752, 18.194437], [1.634609, 1.543749, 18.194437], [1.652252, 4.265553, 18.194437], [0.287101, 0.160391, 0.010565], [8.57286, 0.150028, 0.010565], [8.568288, 2.90311, 0.010565], [3.03561, 2.918045, 0.010565], [3.056334, 5.672344, 0.010565], [1.634609, 1.543749, 1.976659], [1.652252, 4.265553, 1.976659], [9.954582, 4.295194, 1.913948], [4.439693, 4.324836, 1.976659], [7.22078, 1.519752, 1.976659], [3.117452, 2.924397, 3.877863], [2.974493, 5.665992, 3.877863], [5.820341, 2.841993, 3.877863], [8.57286, 0.150028, 4.120707], [8.561936, 2.984952, 3.877863], [8.244889, 2.03381, 13.952845], [2.16631, 3.241444, 13.952845], [9.954582, 4.295194, 14.19569], [6.689079, -0.177943, 13.952845], [0.6105, 1.029691, 13.952845], [1.948781, 5.15514, 12.051642], [4.143164, 3.435249, 12.051642], [6.331193, 1.816281, 12.051642], [8.57286, 0.150028, 11.988931], [8.051084, 4.010664, 12.051642], [6.627417, -0.123757, 10.085548], [0.556313, 0.968029, 10.085548], [8.299075, 2.095472, 10.085548], [2.227972, 3.187257, 10.085548], [9.954582, 4.295194, 10.085548], [8.57286, 0.150028, 8.182165], [2.524196, 1.24722, 8.119454], [1.948781, 5.15514, 8.119454], [4.143164, 3.435249, 8.119454], [6.331193, 1.816281, 8.119454], [2.16631, 3.241444, 6.21825], [9.954582, 4.295194, 5.975406], [6.689079, -0.177943, 6.21825], [0.6105, 1.029691, 6.21825], [8.244889, 2.03381, 6.21825], [3.035048, 0.221508, 16.293233], [8.64434, 5.687841, 16.293233], [5.737937, 0.139104, 16.293233], [5.820341, 2.841993, 16.293233], [5.809416, 5.676916, 16.050389], [4.427694, 1.53175, 18.257148], [7.203137, -1.202052, 18.194437], [4.457336, 7.04664, 18.194437], [7.161497, 4.307193, 18.194437], [4.415696, -1.261335, 18.194437], [5.813989, 2.923835, 0.010565], [5.809416, 5.676916, 0.010565], [3.0414, 0.139666, 0.010565], [8.562498, 5.681489, 0.010565], [5.819778, 0.145456, 0.010565], [7.161497, 4.307193, 1.976659], [4.415696, -1.261335, 1.976659], [4.427694, 1.53175, 1.913948], [7.203137, -1.202052, 1.976659], [4.457336, 7.04664, 1.976659], [8.64434, 5.687841, 3.877863], [5.737937, 0.139104, 3.877863], [0.293453, 0.078549, 3.877863], [5.809416, 5.676916, 4.120707], [3.035048, 0.221508, 3.877863], [2.718001, -0.729634, 13.952845], [7.693198, 6.004888, 13.952845], [4.427694, 1.53175, 14.19569], [3.925635, 5.348945, 13.952845], [6.137388, 3.793135, 13.952845], [4.712225, -0.371748, 12.051642], [6.906608, -2.091639, 12.051642], [3.567749, 7.343169, 12.051642], [5.809416, 5.676916, 11.988931], [2.524196, 1.24722, 12.051642], [3.863973, 5.403131, 10.085548], [6.083201, 3.731473, 10.085548], [2.772187, -0.667972, 10.085548], [7.75486, 5.950701, 10.085548], [4.427694, 1.53175, 10.085548], [5.809416, 5.676916, 8.182165], [8.051084, 4.010664, 8.119454], [4.712225, -0.371748, 8.119454], [6.906608, -2.091639, 8.119454], [3.567749, 7.343169, 8.119454], [7.693198, 6.004888, 6.21825], [4.427694, 1.53175, 5.975406], [3.925635, 5.348945, 6.21825], [6.137388, 3.793135, 6.21825], [2.718001, -0.729634, 6.21825]]}}, {"cell": "Σ5(100) twist boundary with one Re", "site": "in place of one Pd, 0.5 Å from site 1, with like sites only 2.55 Å apart, 9 neighbours at 2.45–2.58 Å and the next at 3.52", "energy_from_the_grain_eV": -0.153, "k_mesh": [4, 4, 2], "energy_eV": -702461.4956892463, "stress_GPa": [[2.1923, -0.0235, 0.4598], [-0.0235, 2.1344, -0.1444], [0.4598, -0.1444, -0.4195]], "total_site_moment_bohr_magnetons": 0.0, "start_made_by": "relaxation in the learned potential PET-OMat", "start_angstrom": {"symbols": ["Pd", "Pd", "Pd", "Pd", "Pd", "Pd", "Pd", "Pd", "Pd", "Pd", "Pd", "Pd", "Pd", "Pd", "Pd", "Pd", "Pd", "Pd", "Pd", "Pd", "Pd", "Pd", "Pd", "Pd", "Pd", "Pd", "Pd", "Pd", "Pd", "Pd", "Pd", "Pd", "Pd", "Pd", "Pd", "Pd", "Pd", "Pd", "Pd", "Pd", "Pd", "Pd", "Pd", "Pd", "Pd", "Pd", "Pd", "Pd", "Pd", "Pd", "Pd", "Re", "Pd", "Pd", "Pd", "Pd", "Pd", "Pd", "Pd", "Pd", "Pd", "Pd", "Pd", "Pd", "Pd", "Pd", "Pd", "Pd", "Pd", "Pd", "Pd", "Pd", "Pd", "Pd", "Pd", "Pd", "Pd", "Pd", "Pd", "Pd", "Pd", "Pd", "Pd", "Pd", "Pd", "Pd", "Pd", "Pd", "Pd", "Pd", "Pd", "Pd", "Pd", "Pd", "Pd", "Pd", "Pd", "Pd", "Pd", "Pd"], "cell": [[8.290332, -2.763444, 0.0], [2.763444, 8.290332, 0.0], [0.0, 0.0, 20.149965]], "positions": [[8.284185, 3.295718, 16.128723], [2.854027, 3.020252, 16.348858], [2.788391, 5.711732, 16.234661], [-0.216202, 0.198291, 16.215118], [8.418342, 0.244379, 16.111771], [9.689839, 4.375753, 18.236969], [4.195459, 4.424129, 18.198125], [6.973769, 1.612434, 18.119604], [1.379082, 1.608946, 18.186906], [1.383817, 4.393207, 18.169599], [0.047638, 0.238601, 0.018838], [8.329199, 0.248926, -0.003495], [8.325153, 2.973907, 0.019043], [2.795539, 3.002664, 0.000179], [2.810278, 5.766942, -0.003566], [1.403539, 1.625931, 1.970187], [1.420952, 4.376755, 1.986799], [9.734105, 4.35779, 1.93156], [4.20486, 4.401163, 1.9662], [6.99018, 1.607085, 2.004899], [2.880536, 3.008779, 3.843586], [2.803573, 5.716304, 3.928409], [5.546118, 2.927244, 3.88192], [8.427355, 0.22473, 4.067507], [8.315106, 3.102378, 3.955264], [8.558973, 1.925082, 13.94967], [2.443699, 3.153469, 13.887632], [10.188002, 4.208707, 14.067847], [6.915626, -0.243507, 13.975513], [0.932942, 0.957034, 14.03344], [2.200867, 5.068657, 12.018234], [4.42213, 3.376699, 12.04548], [6.586424, 1.732514, 12.073586], [8.812035, 0.046234, 11.99487], [8.279306, 3.93722, 12.061969], [6.869744, -0.214156, 10.10158], [0.803891, 0.876562, 10.090915], [8.529305, 2.003205, 10.090859], [2.471735, 3.103272, 10.083706], [10.199225, 4.223907, 10.099054], [8.781749, 0.057825, 8.181576], [2.747718, 1.155769, 8.147651], [2.183706, 5.082642, 8.151657], [4.40237, 3.372452, 8.12925], [6.566269, 1.738822, 8.108136], [2.399431, 3.159055, 6.29068], [10.107595, 4.258215, 6.045049], [6.855307, -0.252389, 6.179409], [0.87719, 0.965484, 6.160554], [8.514792, 1.937221, 6.232541], [2.715079, 0.365497, 16.194777], [8.313893, 5.795111, 16.602892], [5.515123, 0.043208, 16.191366], [5.504552, 2.914962, 16.274073], [5.771621, 5.753309, 16.09363], [4.195612, 1.592153, 18.221325], [6.931383, -1.113704, 18.215824], [4.176065, 7.157992, 18.124928], [6.924012, 4.382346, 18.215574], [4.13873, -1.147043, 18.207806], [5.571997, 2.994187, -0.000223], [5.542511, 5.77242, 0.0227], [2.787161, 0.229107, 0.002207], [8.314791, 5.767944, 0.042333], [5.57383, 0.253533, 0.023366], [6.932542, 4.367774, 1.964209], [4.160444, -1.151145, 1.982412], [4.189867, 1.595138, 1.937704], [6.96737, -1.10783, 1.960944], [4.216667, 7.136569, 2.004272], [8.399812, 5.771901, 3.820639], [5.556165, 0.185933, 3.924588], [0.009644, 0.174079, 3.881778], [5.661297, 5.74249, 4.064642], [2.77527, 0.337654, 3.955058], [3.045915, -0.837808, 13.949914], [8.034738, 5.888656, 14.173607], [4.610912, 1.484274, 14.121218], [4.134122, 5.266778, 14.004045], [6.421042, 3.708262, 14.012687], [4.985189, -0.491787, 12.07578], [7.172026, -2.174137, 12.083775], [3.844024, 7.259992, 12.0733], [6.077884, 5.587603, 12.042634], [2.775096, 1.152177, 12.030842], [4.117275, 5.332418, 10.091738], [6.32955, 3.657649, 10.098292], [3.027306, -0.766111, 10.101152], [7.99879, 5.865497, 10.092603], [4.685671, 1.451814, 10.094235], [6.025718, 5.592688, 8.175497], [8.265823, 3.924545, 8.144652], [4.954829, -0.451351, 8.144311], [7.161843, -2.160991, 8.124089], [3.805963, 7.267498, 8.107935], [7.928631, 5.919624, 6.271626], [4.5794, 1.496861, 6.045215], [4.090965, 5.275975, 6.185387], [6.400995, 3.728504, 6.159663], [2.990414, -0.826565, 6.227734]]}, "relaxed_by_dft_angstrom": {"symbols": ["Pd", "Pd", "Pd", "Pd", "Pd", "Pd", "Pd", "Pd", "Pd", "Pd", "Pd", "Pd", "Pd", "Pd", "Pd", "Pd", "Pd", "Pd", "Pd", "Pd", "Pd", "Pd", "Pd", "Pd", "Pd", "Pd", "Pd", "Pd", "Pd", "Pd", "Pd", "Pd", "Pd", "Pd", "Pd", "Pd", "Pd", "Pd", "Pd", "Pd", "Pd", "Pd", "Pd", "Pd", "Pd", "Pd", "Pd", "Pd", "Pd", "Pd", "Pd", "Re", "Pd", "Pd", "Pd", "Pd", "Pd", "Pd", "Pd", "Pd", "Pd", "Pd", "Pd", "Pd", "Pd", "Pd", "Pd", "Pd", "Pd", "Pd", "Pd", "Pd", "Pd", "Pd", "Pd", "Pd", "Pd", "Pd", "Pd", "Pd", "Pd", "Pd", "Pd", "Pd", "Pd", "Pd", "Pd", "Pd", "Pd", "Pd", "Pd", "Pd", "Pd", "Pd", "Pd", "Pd", "Pd", "Pd", "Pd", "Pd"], "cell": [[8.290332, -2.763444, 0.0], [2.763444, 8.290332, 0.0], [0.0, 0.0, 20.149965]], "positions": [[8.292969, 3.277981, 16.132465], [2.850471, 3.014878, 16.354471], [2.799884, 5.708616, 16.237963], [-0.209298, 0.214846, 16.216846], [8.430143, 0.255839, 16.115028], [9.694612, 4.382219, 18.224834], [4.202035, 4.420071, 18.198889], [6.9747, 1.610352, 18.121047], [1.380855, 1.614202, 18.193615], [1.387542, 4.396264, 18.176519], [0.051343, 0.237558, 0.0184], [8.326715, 0.248049, -0.001065], [8.327387, 2.976523, 0.018652], [2.79933, 3.005439, 0.001248], [2.8138, 5.767034, -0.002939], [1.405398, 1.623779, 1.970072], [1.420462, 4.378382, 1.987032], [9.739757, 4.358459, 1.930978], [4.210411, 4.400617, 1.96541], [6.98962, 1.603444, 2.01023], [2.884274, 3.003504, 3.837998], [2.806694, 5.712713, 3.930589], [5.542496, 2.934272, 3.882769], [8.440317, 0.215697, 4.069298], [8.315605, 3.09507, 3.951619], [8.561643, 1.93227, 13.944073], [2.43665, 3.149245, 13.886852], [10.178666, 4.210196, 14.067762], [6.909058, -0.242174, 13.980413], [0.923475, 0.949282, 14.021791], [2.191284, 5.072957, 12.017208], [4.421432, 3.385287, 12.048739], [6.580741, 1.73161, 12.078529], [8.807411, 0.047606, 11.994171], [8.274445, 3.942278, 12.057152], [6.86656, -0.216827, 10.100538], [0.809668, 0.87611, 10.09162], [8.518582, 2.001575, 10.089866], [2.470612, 3.111158, 10.085642], [10.19539, 4.223654, 10.096423], [8.782198, 0.057931, 8.181767], [2.748261, 1.160481, 8.149455], [2.177764, 5.084755, 8.149677], [4.402605, 3.378214, 8.129268], [6.563266, 1.736664, 8.105441], [2.397656, 3.15745, 6.290447], [10.095497, 4.262269, 6.046426], [6.851616, -0.253187, 6.181507], [0.875366, 0.961999, 6.165509], [8.519659, 1.938795, 6.231685], [2.694753, 0.359141, 16.200355], [8.307677, 5.789634, 16.597165], [5.51297, 0.049814, 16.195154], [5.500793, 2.909875, 16.276222], [5.775514, 5.742358, 16.093495], [4.193256, 1.589484, 18.222566], [6.92925, -1.115712, 18.200817], [4.174831, 7.154102, 18.124854], [6.935647, 4.382149, 18.206543], [4.138776, -1.151587, 18.19636], [5.580185, 2.990253, -0.001883], [5.546287, 5.770096, 0.019984], [2.785569, 0.225881, 0.003259], [8.319901, 5.771214, 0.042737], [5.573315, 0.248959, 0.01939], [6.937332, 4.367503, 1.962358], [4.16162, -1.150432, 1.981892], [4.194159, 1.593291, 1.935806], [6.969987, -1.107772, 1.961536], [4.218367, 7.131087, 2.01101], [8.402611, 5.765532, 3.819728], [5.560848, 0.183377, 3.927332], [0.007455, 0.178912, 3.884937], [5.673804, 5.736261, 4.066574], [2.780085, 0.331892, 3.952036], [3.059717, -0.834381, 13.95679], [8.039825, 5.880064, 14.167838], [4.603769, 1.488116, 14.116705], [4.122165, 5.275114, 14.002552], [6.41294, 3.712923, 14.014483], [4.982724, -0.492607, 12.075453], [7.173474, -2.172268, 12.080428], [3.843653, 7.257436, 12.075862], [6.078348, 5.591069, 12.042615], [2.776552, 1.153968, 12.031984], [4.112338, 5.334852, 10.092275], [6.32888, 3.661474, 10.098037], [3.025087, -0.765611, 10.101543], [7.99819, 5.870505, 10.093673], [4.684944, 1.456925, 10.095973], [6.024108, 5.59665, 8.176278], [8.261594, 3.926718, 8.145039], [4.95252, -0.448822, 8.145537], [7.163905, -2.1597, 8.125431], [3.805265, 7.265667, 8.105421], [7.926527, 5.917728, 6.274998], [4.570928, 1.498808, 6.047806], [4.086912, 5.280404, 6.186354], [6.397836, 3.727052, 6.163744], [3.000209, -0.823115, 6.228299]]}}, {"cell": "Σ5(100) twist boundary with one Re", "site": "in place of one Pd, 0.0 Å from site 3, with like sites only 2.72 Å apart, 12 neighbours at 2.65–2.82 Å and the next at 3.91", "energy_from_the_grain_eV": 0.02, "k_mesh": [4, 4, 2], "energy_eV": -702461.3222285694, "stress_GPa": [[2.3246, -0.0146, -0.0167], [-0.0146, 2.2868, -0.0046], [-0.0167, -0.0046, -0.1071]], "total_site_moment_bohr_magnetons": 0.0, "start_made_by": "relaxation in the learned potential PET-OMat", "start_angstrom": {"symbols": ["Pd", "Pd", "Pd", "Pd", "Pd", "Pd", "Pd", "Pd", "Pd", "Pd", "Pd", "Pd", "Pd", "Pd", "Pd", "Pd", "Pd", "Pd", "Pd", "Pd", "Pd", "Pd", "Pd", "Pd", "Pd", "Pd", "Pd", "Pd", "Pd", "Pd", "Pd", "Pd", "Pd", "Pd", "Pd", "Pd", "Pd", "Pd", "Pd", "Pd", "Pd", "Pd", "Pd", "Pd", "Pd", "Pd", "Pd", "Pd", "Pd", "Pd", "Pd", "Pd", "Pd", "Pd", "Pd", "Pd", "Pd", "Pd", "Pd", "Pd", "Pd", "Pd", "Pd", "Pd", "Pd", "Pd", "Pd", "Pd", "Pd", "Pd", "Pd", "Pd", "Pd", "Pd", "Pd", "Pd", "Pd", "Pd", "Pd", "Pd", "Re", "Pd", "Pd", "Pd", "Pd", "Pd", "Pd", "Pd", "Pd", "Pd", "Pd", "Pd", "Pd", "Pd", "Pd", "Pd", "Pd", "Pd", "Pd", "Pd"], "cell": [[8.290332, -2.763444, 0.0], [2.763444, 8.290332, 0.0], [0.0, 0.0, 20.149965]], "positions": [[8.562074, 2.990094, 16.288955], [3.125617, 2.918721, 16.290403], [2.975924, 5.665019, 16.293124], [0.295008, 0.079541, 16.289165], [8.577226, 0.151557, 16.042772], [9.955537, 4.301975, 18.253035], [4.445116, 4.326693, 18.191982], [7.226352, 1.526976, 18.196869], [1.639091, 1.5473, 18.193494], [1.655999, 4.271133, 18.196945], [0.290266, 0.164123, 0.011394], [8.577685, 0.15467, 0.014671], [8.573392, 2.910196, 0.013374], [3.039862, 2.922236, 0.013516], [3.06058, 5.677634, 0.01157], [1.63789, 1.546228, 1.981677], [1.656607, 4.269832, 1.980753], [9.958569, 4.300205, 1.920285], [4.443777, 4.329096, 1.980791], [7.225108, 1.525087, 1.981422], [3.121092, 2.927577, 3.882445], [2.976908, 5.669148, 3.88391], [5.824573, 2.848024, 3.885617], [8.577234, 0.152756, 4.12721], [8.564683, 2.988336, 3.886236], [8.235097, 2.020377, 13.95484], [2.180541, 3.245995, 13.952039], [9.946584, 4.305225, 14.192931], [6.643281, -0.184626, 13.920736], [0.606891, 1.042531, 13.949303], [1.945501, 5.16124, 12.059883], [4.14511, 3.468342, 12.051138], [6.274989, 1.764383, 12.067371], [8.595658, 0.147749, 11.996951], [8.039029, 3.986428, 12.054773], [6.591038, -0.126689, 10.139771], [0.560964, 0.973721, 10.103063], [8.287941, 2.085925, 10.101618], [2.237456, 3.19132, 10.095093], [9.940794, 4.300915, 10.098336], [8.565198, 0.148321, 8.205686], [2.527444, 1.253655, 8.131519], [1.943255, 5.160455, 8.130251], [4.146381, 3.43745, 8.138327], [6.32967, 1.812208, 8.132838], [2.175648, 3.250108, 6.225569], [9.942932, 4.299471, 5.987186], [6.688227, -0.178128, 6.223753], [0.607396, 1.039136, 6.233282], [8.244274, 2.028587, 6.226819], [3.037893, 0.22487, 16.290075], [8.64351, 5.700584, 16.277395], [5.751345, 0.152249, 16.296941], [5.817146, 2.842036, 16.288668], [5.816964, 5.68244, 16.038742], [4.432321, 1.534238, 18.263552], [7.20869, -1.197372, 18.194696], [4.461523, 7.048199, 18.191285], [7.16628, 4.315252, 18.190621], [4.420845, -1.256562, 18.191583], [5.819312, 2.929635, 0.01336], [5.813603, 5.680774, 0.011925], [3.044122, 0.141748, 0.012975], [8.566527, 5.686523, 0.013198], [5.825362, 0.148931, 0.014483], [7.165819, 4.311152, 1.981709], [4.418996, -1.258066, 1.980871], [4.431572, 1.536205, 1.917603], [7.207805, -1.199308, 1.98227], [4.458979, 7.050432, 1.981025], [8.646965, 5.692591, 3.885335], [5.742743, 0.144022, 3.880811], [0.298106, 0.081171, 3.890789], [5.808434, 5.681324, 4.127655], [3.040147, 0.224359, 3.881901], [2.758512, -0.71561, 13.921483], [7.685383, 6.018429, 13.912542], [4.43471, 1.480257, 14.143648], [3.929564, 5.365636, 13.951094], [6.129723, 3.785268, 13.947722], [4.708233, -0.388491, 12.050184], [6.874281, -2.062749, 12.049455], [3.551808, 7.35623, 12.058619], [5.831508, 5.710704, 11.993557], [2.582633, 1.223793, 12.065694], [3.865221, 5.420973, 10.095431], [6.079226, 3.733716, 10.099176], [2.802821, -0.654767, 10.128013], [7.741771, 5.992514, 10.131562], [4.431678, 1.503098, 10.12002], [5.806828, 5.687206, 8.193278], [8.040731, 4.019611, 8.143862], [4.709756, -0.369049, 8.117556], [6.897369, -2.084145, 8.137811], [3.568243, 7.355572, 8.142854], [7.686815, 6.004969, 6.224443], [4.430024, 1.537877, 5.981103], [3.920624, 5.366276, 6.229306], [6.132793, 3.795924, 6.232117], [2.711728, -0.719268, 6.224485]]}, "relaxed_by_dft_angstrom": {"symbols": ["Pd", "Pd", "Pd", "Pd", "Pd", "Pd", "Pd", "Pd", "Pd", "Pd", "Pd", "Pd", "Pd", "Pd", "Pd", "Pd", "Pd", "Pd", "Pd", "Pd", "Pd", "Pd", "Pd", "Pd", "Pd", "Pd", "Pd", "Pd", "Pd", "Pd", "Pd", "Pd", "Pd", "Pd", "Pd", "Pd", "Pd", "Pd", "Pd", "Pd", "Pd", "Pd", "Pd", "Pd", "Pd", "Pd", "Pd", "Pd", "Pd", "Pd", "Pd", "Pd", "Pd", "Pd", "Pd", "Pd", "Pd", "Pd", "Pd", "Pd", "Pd", "Pd", "Pd", "Pd", "Pd", "Pd", "Pd", "Pd", "Pd", "Pd", "Pd", "Pd", "Pd", "Pd", "Pd", "Pd", "Pd", "Pd", "Pd", "Pd", "Re", "Pd", "Pd", "Pd", "Pd", "Pd", "Pd", "Pd", "Pd", "Pd", "Pd", "Pd", "Pd", "Pd", "Pd", "Pd", "Pd", "Pd", "Pd", "Pd"], "cell": [[8.290332, -2.763444, 0.0], [2.763444, 8.290332, 0.0], [0.0, 0.0, 20.149965]], "positions": [[8.557718, 2.988774, 16.287701], [3.121674, 2.911596, 16.293815], [2.97364, 5.664222, 16.294041], [0.298578, 0.083011, 16.287663], [8.577814, 0.15193, 16.042237], [9.953615, 4.302078, 18.250376], [4.44368, 4.327213, 18.190471], [7.224086, 1.527726, 18.197717], [1.641747, 1.545636, 18.192644], [1.652623, 4.271309, 18.19642], [0.29027, 0.163158, 0.011691], [8.578715, 0.156306, 0.014877], [8.572191, 2.911381, 0.013938], [3.039354, 2.923092, 0.014232], [3.058154, 5.676381, 0.011393], [1.636991, 1.547081, 1.981379], [1.657226, 4.27054, 1.981147], [9.957431, 4.300317, 1.921344], [4.44481, 4.330438, 1.981112], [7.22575, 1.526125, 1.982121], [3.120756, 2.927735, 3.882226], [2.976106, 5.670282, 3.884614], [5.825904, 2.850743, 3.88418], [8.580025, 0.150604, 4.124034], [8.563835, 2.987622, 3.887146], [8.241075, 2.020344, 13.952067], [2.185479, 3.248512, 13.952658], [9.94744, 4.307949, 14.195], [6.627677, -0.179397, 13.916725], [0.597811, 1.047952, 13.942307], [1.945564, 5.161879, 12.061236], [4.149257, 3.473391, 12.051549], [6.273377, 1.758359, 12.067707], [8.599009, 0.148783, 11.997397], [8.036489, 3.982819, 12.052723], [6.587807, -0.131845, 10.140287], [0.561395, 0.974813, 10.105805], [8.288615, 2.082251, 10.101715], [2.240037, 3.190442, 10.094426], [9.94021, 4.301517, 10.09764], [8.56616, 0.145565, 8.203159], [2.531106, 1.253143, 8.131216], [1.943736, 5.160714, 8.130954], [4.15016, 3.436712, 8.13893], [6.330737, 1.805447, 8.132108], [2.18002, 3.246672, 6.227188], [9.942633, 4.298317, 5.988215], [6.69151, -0.182824, 6.220154], [0.610369, 1.03499, 6.230854], [8.24785, 2.026286, 6.228839], [3.046306, 0.214259, 16.294751], [8.641903, 5.697513, 16.278447], [5.757518, 0.151887, 16.302094], [5.814141, 2.84612, 16.29008], [5.815523, 5.685403, 16.044969], [4.43316, 1.537722, 18.266134], [7.213698, -1.197308, 18.195999], [4.458109, 7.04744, 18.193309], [7.165825, 4.315737, 18.192355], [4.422685, -1.255009, 18.192309], [5.818823, 2.930491, 0.015148], [5.812861, 5.682043, 0.010232], [3.043635, 0.143162, 0.013463], [8.567154, 5.687247, 0.011932], [5.825209, 0.149111, 0.015512], [7.165829, 4.31416, 1.981454], [4.41888, -1.25664, 1.980532], [4.430232, 1.537367, 1.918326], [7.207904, -1.198891, 1.980607], [4.458498, 7.050633, 1.980027], [8.645516, 5.695506, 3.884511], [5.74551, 0.14678, 3.87949], [0.295776, 0.081798, 3.889304], [5.80776, 5.681739, 4.127058], [3.039831, 0.223966, 3.880528], [2.760476, -0.706093, 13.917186], [7.681877, 6.016873, 13.913896], [4.430855, 1.479801, 14.141304], [3.931455, 5.371039, 13.952439], [6.130452, 3.784268, 13.945434], [4.707926, -0.394301, 12.056155], [6.869331, -2.062915, 12.049437], [3.546176, 7.35992, 12.062332], [5.827985, 5.711367, 11.991876], [2.588812, 1.22787, 12.065661], [3.863773, 5.42157, 10.096772], [6.081018, 3.731548, 10.099456], [2.800486, -0.651158, 10.130005], [7.739311, 5.997537, 10.13222], [4.435322, 1.499045, 10.119241], [5.805898, 5.69029, 8.193933], [8.037492, 4.019587, 8.147109], [4.708534, -0.37044, 8.10856], [6.897804, -2.083788, 8.138152], [3.569187, 7.356052, 8.142025], [7.689063, 5.997131, 6.224708], [4.432874, 1.537051, 5.979226], [3.920765, 5.366006, 6.229268], [6.131452, 3.793146, 6.232452], [2.715634, -0.722077, 6.222383]]}}, {"cell": "Σ5(100) twist boundary with one Re", "site": "in place of one Pd, 0.0 Å from site 4, 12 neighbours at 2.68–2.74 Å and the next at 3.86", "energy_from_the_grain_eV": 0.075, "k_mesh": [4, 4, 2], "energy_eV": -702461.2669655713, "stress_GPa": [[2.3173, 0.0, -0.0], [0.0, 2.3173, -0.0], [-0.0, -0.0, -0.1064]], "total_site_moment_bohr_magnetons": 0.0, "start_made_by": "relaxation in the learned potential PET-OMat", "start_angstrom": {"symbols": ["Pd", "Pd", "Pd", "Pd", "Pd", "Pd", "Pd", "Pd", "Pd", "Pd", "Pd", "Pd", "Pd", "Pd", "Pd", "Pd", "Pd", "Pd", "Pd", "Pd", "Pd", "Pd", "Pd", "Pd", "Pd", "Pd", "Pd", "Pd", "Pd", "Pd", "Pd", "Pd", "Pd", "Pd", "Pd", "Pd", "Pd", "Pd", "Pd", "Pd", "Pd", "Pd", "Pd", "Pd", "Pd", "Pd", "Pd", "Pd", "Pd", "Pd", "Pd", "Pd", "Pd", "Pd", "Pd", "Re", "Pd", "Pd", "Pd", "Pd", "Pd", "Pd", "Pd", "Pd", "Pd", "Pd", "Pd", "Pd", "Pd", "Pd", "Pd", "Pd", "Pd", "Pd", "Pd", "Pd", "Pd", "Pd", "Pd", "Pd", "Pd", "Pd", "Pd", "Pd", "Pd", "Pd", "Pd", "Pd", "Pd", "Pd", "Pd", "Pd", "Pd", "Pd", "Pd", "Pd", "Pd", "Pd", "Pd", "Pd"], "cell": [[8.290332, -2.763444, 0.0], [2.763444, 8.290332, 0.0], [0.0, 0.0, 20.149965]], "positions": [[8.555269, 2.992362, 16.304898], [3.119198, 2.921094, 16.335902], [2.971269, 5.662077, 16.304898], [0.301554, 0.078077, 16.304898], [8.573577, 0.153497, 16.065926], [9.955299, 4.298663, 18.263354], [4.442289, 4.271544, 18.205293], [7.164736, 1.521341, 18.205293], [1.692087, 1.549097, 18.205293], [1.623916, 4.280527, 18.203128], [0.301179, 0.155993, 0.011834], [8.573577, 0.153497, 0.007704], [8.555644, 2.914446, 0.011834], [3.067216, 2.894033, -0.028884], [3.049184, 5.662452, 0.011834], [1.643544, 1.54209, 1.971177], [1.649658, 4.261858, 1.965716], [9.955299, 4.298663, 1.915235], [4.435282, 4.320087, 1.971177], [7.213279, 1.528348, 1.971177], [3.111965, 2.925623, 3.881801], [2.964035, 5.659186, 3.878526], [5.818815, 2.851666, 3.881801], [8.573577, 0.153497, 4.115568], [8.552378, 2.999596, 3.878526], [8.250377, 2.031375, 13.963375], [2.180499, 3.237337, 13.966252], [9.955299, 4.298663, 14.206814], [6.676324, -0.166898, 13.966252], [0.606446, 1.039063, 13.963375], [1.950568, 5.156229, 12.064543], [4.145357, 3.438765, 12.059559], [6.331957, 1.818274, 12.059559], [8.573577, 0.153497, 11.995706], [8.049421, 4.013063, 12.064543], [6.627526, -0.120617, 10.09139], [0.556193, 0.971121, 10.093332], [8.300629, 2.099317, 10.093332], [2.229297, 3.191054, 10.09139], [9.955299, 4.298663, 10.097979], [8.573577, 0.153497, 8.187369], [2.524271, 1.249964, 8.124033], [1.94955, 5.159605, 8.12501], [4.143156, 3.439359, 8.124033], [6.332552, 1.820475, 8.124033], [2.165129, 3.245148, 6.222414], [9.955299, 4.298663, 5.979895], [6.691694, -0.17471, 6.222414], [0.610082, 1.032308, 6.218641], [8.246741, 2.03813, 6.218641], [3.042537, 0.226006, 16.335902], [8.648998, 5.698694, 16.304898], [5.737625, 0.149344, 16.335902], [5.814286, 2.844433, 16.335902], [5.810133, 5.680385, 16.065926], [4.428411, 1.535219, 18.219221], [7.232907, -1.210089, 18.203128], [4.446547, 7.021056, 18.203128], [7.173719, 4.339715, 18.203128], [4.414533, -1.201106, 18.205293], [5.787225, 2.896414, -0.028884], [5.810133, 5.680385, 0.007704], [3.069598, 0.174024, -0.028884], [8.571082, 5.698318, 0.011834], [5.789605, 0.176406, -0.028884], [7.15505, 4.313973, 1.965716], [4.42154, -1.249649, 1.971177], [4.428411, 1.535219, 1.929485], [7.207165, -1.191419, 1.965716], [4.465217, 7.046798, 1.965716], [8.656232, 5.701585, 3.878526], [5.744858, 0.144815, 3.881801], [0.304445, 0.070842, 3.878526], [5.810133, 5.680385, 4.115568], [3.038008, 0.218772, 3.881801], [2.726294, -0.712693, 13.966252], [7.688012, 6.003585, 13.963375], [4.428411, 1.535219, 14.221332], [3.932255, 5.357185, 13.963375], [6.130529, 3.783132, 13.966252], [4.711466, -0.368326, 12.059559], [6.906255, -2.08579, 12.064543], [3.570846, 7.347707, 12.064543], [5.810133, 5.680385, 11.995706], [2.524866, 1.252165, 12.059559], [3.864314, 5.407437, 10.093332], [6.084247, 3.734333, 10.09139], [2.772575, -0.663895, 10.09139], [7.755953, 5.953332, 10.093332], [4.428411, 1.535219, 10.090872], [5.810133, 5.680385, 8.187369], [8.052797, 4.014081, 8.12501], [4.713667, -0.368921, 8.124033], [6.907273, -2.089166, 8.12501], [3.56747, 7.346689, 8.12501], [7.694766, 6.007222, 6.218641], [4.428411, 1.535219, 5.978682], [3.9255, 5.353549, 6.218641], [6.13834, 3.798502, 6.222414], [2.718483, -0.728063, 6.222414]]}, "relaxed_by_dft_angstrom": {"symbols": ["Pd", "Pd", "Pd", "Pd", "Pd", "Pd", "Pd", "Pd", "Pd", "Pd", "Pd", "Pd", "Pd", "Pd", "Pd", "Pd", "Pd", "Pd", "Pd", "Pd", "Pd", "Pd", "Pd", "Pd", "Pd", "Pd", "Pd", "Pd", "Pd", "Pd", "Pd", "Pd", "Pd", "Pd", "Pd", "Pd", "Pd", "Pd", "Pd", "Pd", "Pd", "Pd", "Pd", "Pd", "Pd", "Pd", "Pd", "Pd", "Pd", "Pd", "Pd", "Pd", "Pd", "Pd", "Pd", "Re", "Pd", "Pd", "Pd", "Pd", "Pd", "Pd", "Pd", "Pd", "Pd", "Pd", "Pd", "Pd", "Pd", "Pd", "Pd", "Pd", "Pd", "Pd", "Pd", "Pd", "Pd", "Pd", "Pd", "Pd", "Pd", "Pd", "Pd", "Pd", "Pd", "Pd", "Pd", "Pd", "Pd", "Pd", "Pd", "Pd", "Pd", "Pd", "Pd", "Pd", "Pd", "Pd", "Pd", "Pd"], "cell": [[8.290332, -2.763444, 0.0], [2.763444, 8.290332, 0.0], [0.0, 0.0, 20.149965]], "positions": [[8.555269, 2.992362, 16.304898], [3.119198, 2.921094, 16.335902], [2.971269, 5.662077, 16.304898], [0.301554, 0.078077, 16.304898], [8.573577, 0.153497, 16.065926], [9.955299, 4.298663, 18.263354], [4.442289, 4.271544, 18.205293], [7.164736, 1.521341, 18.205293], [1.692087, 1.549097, 18.205293], [1.623916, 4.280527, 18.203128], [0.301179, 0.155992, 0.011834], [8.573577, 0.153497, 0.007704], [8.555644, 2.914446, 0.011834], [3.067217, 2.894033, -0.028884], [3.049185, 5.662452, 0.011834], [1.643544, 1.54209, 1.971177], [1.649658, 4.261858, 1.965716], [9.955299, 4.298663, 1.915235], [4.435282, 4.320087, 1.971177], [7.213279, 1.528348, 1.971177], [3.111965, 2.925623, 3.881801], [2.964035, 5.659186, 3.878526], [5.818815, 2.851666, 3.881801], [8.573577, 0.153497, 4.115568], [8.552378, 2.999596, 3.878526], [8.250377, 2.031375, 13.963375], [2.180499, 3.237337, 13.966252], [9.955299, 4.298663, 14.206814], [6.676324, -0.166898, 13.966252], [0.606446, 1.039063, 13.963375], [1.950568, 5.156229, 12.064543], [4.145357, 3.438765, 12.059559], [6.331957, 1.818274, 12.059559], [8.573577, 0.153497, 11.995706], [8.049421, 4.013063, 12.064543], [6.627526, -0.120617, 10.09139], [0.556193, 0.971121, 10.093332], [8.30063, 2.099317, 10.093332], [2.229297, 3.191055, 10.09139], [9.955299, 4.298663, 10.097979], [8.573577, 0.153497, 8.187369], [2.524271, 1.249964, 8.124033], [1.94955, 5.159605, 8.12501], [4.143156, 3.439359, 8.124033], [6.332552, 1.820475, 8.124033], [2.165129, 3.245148, 6.222414], [9.955299, 4.298663, 5.979895], [6.691694, -0.17471, 6.222414], [0.610082, 1.032308, 6.218641], [8.246741, 2.03813, 6.218641], [3.042537, 0.226006, 16.335902], [8.648998, 5.698694, 16.304898], [5.737625, 0.149344, 16.335902], [5.814286, 2.844433, 16.335902], [5.810133, 5.680385, 16.065926], [4.428411, 1.535219, 18.219221], [7.232907, -1.210089, 18.203128], [4.446547, 7.021056, 18.203128], [7.173719, 4.339715, 18.203128], [4.414533, -1.201106, 18.205293], [5.787225, 2.896414, -0.028884], [5.810133, 5.680385, 0.007704], [3.069598, 0.174024, -0.028884], [8.571082, 5.698318, 0.011834], [5.789606, 0.176406, -0.028884], [7.15505, 4.313973, 1.965716], [4.42154, -1.249649, 1.971177], [4.428411, 1.535219, 1.929485], [7.207165, -1.191419, 1.965716], [4.465217, 7.046798, 1.965716], [8.656232, 5.701585, 3.878526], [5.744858, 0.144815, 3.881801], [0.304445, 0.070842, 3.878526], [5.810133, 5.680385, 4.115568], [3.038008, 0.218772, 3.881801], [2.726294, -0.712693, 13.966252], [7.688012, 6.003585, 13.963375], [4.428411, 1.535219, 14.221332], [3.932255, 5.357185, 13.963375], [6.130529, 3.783132, 13.966252], [4.711466, -0.368326, 12.059559], [6.906255, -2.08579, 12.064543], [3.570846, 7.347707, 12.064543], [5.810133, 5.680385, 11.995706], [2.524866, 1.252165, 12.059559], [3.864314, 5.407437, 10.093332], [6.084247, 3.734333, 10.09139], [2.772576, -0.663895, 10.09139], [7.755953, 5.953333, 10.093332], [4.428411, 1.535219, 10.090872], [5.810133, 5.680385, 8.187369], [8.052797, 4.014081, 8.12501], [4.713667, -0.368921, 8.124033], [6.907273, -2.089166, 8.12501], [3.56747, 7.346689, 8.12501], [7.694766, 6.007222, 6.218641], [4.428411, 1.535219, 5.978682], [3.9255, 5.353549, 6.218641], [6.13834, 3.798502, 6.222414], [2.718483, -0.728063, 6.222414]]}}, {"cell": "Σ5(100) twist boundary with one Re", "site": "interstitial, with like sites only 2.65 Å apart, 9 neighbours at 2.41–2.54 Å and the next at 3.44", "energy_from_the_grain_eV": 0.217, "k_mesh": [4, 4, 2], "energy_eV": -709446.7842160253, "stress_GPa": [[-0.1695, 0.0326, 0.5146], [0.0326, -0.1257, -0.2016], [0.5146, -0.2016, -2.0217]], "total_site_moment_bohr_magnetons": 0.0, "start_made_by": "relaxation in the learned potential PET-OMat", "start_angstrom": {"symbols": ["Pd", "Pd", "Pd", "Pd", "Pd", "Pd", "Pd", "Pd", "Pd", "Pd", "Pd", "Pd", "Pd", "Pd", "Pd", "Pd", "Pd", "Pd", "Pd", "Pd", "Pd", "Pd", "Pd", "Pd", "Pd", "Pd", "Pd", "Pd", "Pd", "Pd", "Pd", "Pd", "Pd", "Pd", "Pd", "Pd", "Pd", "Pd", "Pd", "Pd", "Pd", "Pd", "Pd", "Pd", "Pd", "Pd", "Pd", "Pd", "Pd", "Pd", "Pd", "Pd", "Pd", "Pd", "Pd", "Pd", "Pd", "Pd", "Pd", "Pd", "Pd", "Pd", "Pd", "Pd", "Pd", "Pd", "Pd", "Pd", "Pd", "Pd", "Pd", "Pd", "Pd", "Pd", "Pd", "Pd", "Pd", "Pd", "Pd", "Pd", "Pd", "Pd", "Pd", "Pd", "Pd", "Pd", "Pd", "Pd", "Pd", "Pd", "Pd", "Pd", "Pd", "Pd", "Pd", "Pd", "Pd", "Pd", "Pd", "Pd", "Re"], "cell": [[8.290332, -2.763444, 0.0], [2.763444, 8.290332, 0.0], [0.0, 0.0, 20.149965]], "positions": [[8.233385, 3.148046, 16.274153], [2.80823, 3.021838, 16.343903], [2.711837, 5.751205, 16.2336], [-0.016505, 0.24943, 16.317144], [8.419053, 0.27997, 16.195656], [9.694606, 4.393318, 18.257257], [4.150614, 4.441304, 18.234742], [6.941264, 1.638728, 18.22469], [1.387896, 1.626015, 18.246295], [1.393336, 4.408692, 18.237899], [0.032744, 0.251632, 0.040923], [8.316054, 0.264758, 0.029889], [8.304522, 3.015238, 0.029054], [2.77576, 3.022006, 0.039175], [2.786107, 5.794346, 0.043633], [1.394088, 1.625687, 1.971], [1.383313, 4.395887, 1.98759], [9.708165, 4.380491, 1.943392], [4.17899, 4.427262, 1.970886], [6.966234, 1.627888, 2.001439], [2.853278, 3.024076, 3.819148], [2.777404, 5.723921, 3.925739], [5.513759, 2.944513, 3.872508], [8.409466, 0.234426, 4.041442], [8.284129, 3.124461, 3.951613], [9.061388, 2.135429, 14.003501], [2.564299, 3.105174, 13.827473], [10.228728, 4.512212, 14.103965], [6.989364, -0.728958, 14.154543], [1.116519, 0.922716, 14.049805], [2.256735, 5.056301, 11.872585], [4.431393, 3.341535, 11.954175], [6.645251, 1.67471, 12.239488], [8.8131, 0.050695, 12.065972], [8.28274, 3.880044, 12.018585], [6.889846, -0.199062, 10.088489], [0.796921, 0.892992, 10.035287], [8.528657, 1.968411, 10.082704], [2.469994, 3.071246, 10.031184], [10.195883, 4.210682, 10.018717], [8.781675, 0.055047, 8.140132], [2.754416, 1.152089, 8.106639], [2.188596, 5.059748, 8.112957], [4.426266, 3.34494, 8.097186], [6.585494, 1.720175, 8.072798], [2.416976, 3.145144, 6.265992], [10.107796, 4.254433, 6.033207], [6.859023, -0.267285, 6.145595], [0.888562, 0.962877, 6.133908], [8.532114, 1.920777, 6.197057], [2.746128, 0.318659, 16.235613], [8.350119, 5.802273, 16.330716], [5.504068, 0.18075, 16.323012], [5.441965, 2.99842, 16.343579], [5.573815, 5.766502, 16.139144], [4.142698, 1.614591, 18.2858], [6.934801, -1.110858, 18.260872], [4.16814, 7.151727, 18.186592], [6.892907, 4.425237, 18.251844], [4.122047, -1.140622, 18.222509], [5.543871, 3.017865, 0.028268], [5.527917, 5.784705, 0.0426], [2.777315, 0.225705, 0.041928], [8.300161, 5.782435, 0.036697], [5.555798, 0.250349, 0.028261], [6.912155, 4.388124, 1.968265], [4.149277, -1.140057, 1.989171], [4.185661, 1.608413, 1.933986], [6.951628, -1.094776, 1.96014], [4.202238, 7.149762, 2.024932], [8.383374, 5.792562, 3.817089], [5.54764, 0.201093, 3.910178], [-0.012718, 0.186487, 3.878454], [5.6488, 5.75416, 4.053791], [2.765679, 0.358849, 3.954728], [2.999885, -0.944814, 13.933853], [7.871392, 5.80617, 13.838639], [4.460391, 1.333419, 14.121518], [3.964772, 5.35464, 13.947894], [6.187218, 3.879881, 13.969221], [4.99235, -0.4861, 12.034764], [7.178495, -2.178904, 11.950765], [3.827726, 7.280284, 11.984383], [6.00998, 5.593172, 11.897827], [2.771475, 1.124838, 11.949115], [4.134185, 5.317595, 9.992811], [6.352657, 3.608277, 10.068334], [3.022828, -0.753871, 10.019049], [7.991745, 5.858717, 10.045085], [4.721182, 1.426533, 10.072271], [6.041152, 5.577283, 8.134872], [8.268235, 3.898602, 8.115892], [4.970145, -0.450234, 8.113689], [7.161241, -2.160212, 8.092897], [3.80583, 7.263758, 8.054297], [7.93518, 5.909076, 6.261358], [4.591681, 1.490323, 6.026809], [4.100065, 5.258472, 6.160785], [6.419829, 3.714906, 6.132407], [3.003439, -0.835159, 6.20402], [6.833787, 1.646074, 14.779367]]}, "relaxed_by_dft_angstrom": {"symbols": ["Pd", "Pd", "Pd", "Pd", "Pd", "Pd", "Pd", "Pd", "Pd", "Pd", "Pd", "Pd", "Pd", "Pd", "Pd", "Pd", "Pd", "Pd", "Pd", "Pd", "Pd", "Pd", "Pd", "Pd", "Pd", "Pd", "Pd", "Pd", "Pd", "Pd", "Pd", "Pd", "Pd", "Pd", "Pd", "Pd", "Pd", "Pd", "Pd", "Pd", "Pd", "Pd", "Pd", "Pd", "Pd", "Pd", "Pd", "Pd", "Pd", "Pd", "Pd", "Pd", "Pd", "Pd", "Pd", "Pd", "Pd", "Pd", "Pd", "Pd", "Pd", "Pd", "Pd", "Pd", "Pd", "Pd", "Pd", "Pd", "Pd", "Pd", "Pd", "Pd", "Pd", "Pd", "Pd", "Pd", "Pd", "Pd", "Pd", "Pd", "Pd", "Pd", "Pd", "Pd", "Pd", "Pd", "Pd", "Pd", "Pd", "Pd", "Pd", "Pd", "Pd", "Pd", "Pd", "Pd", "Pd", "Pd", "Pd", "Pd", "Re"], "cell": [[8.290332, -2.763444, 0.0], [2.763444, 8.290332, 0.0], [0.0, 0.0, 20.149965]], "positions": [[8.240731, 3.125115, 16.282354], [2.794921, 3.031866, 16.345087], [2.72399, 5.757991, 16.239677], [-0.03438, 0.261606, 16.311266], [8.408207, 0.279108, 16.205278], [9.695519, 4.389865, 18.259855], [4.157105, 4.441064, 18.238287], [6.934687, 1.631874, 18.230995], [1.384897, 1.629808, 18.246029], [1.396072, 4.410584, 18.245122], [0.03822, 0.248457, 0.041874], [8.317645, 0.262109, 0.030632], [8.303391, 3.015903, 0.030562], [2.780969, 3.025676, 0.041629], [2.786142, 5.792965, 0.045279], [1.398756, 1.625522, 1.969647], [1.383842, 4.397512, 1.989302], [9.711894, 4.380249, 1.942728], [4.183667, 4.426028, 1.970956], [6.967335, 1.624962, 2.004039], [2.857148, 3.017691, 3.815178], [2.779772, 5.720747, 3.927195], [5.510576, 2.949843, 3.873616], [8.42351, 0.229533, 4.039435], [8.283631, 3.120596, 3.948895], [9.050393, 2.125839, 13.996393], [2.565319, 3.095059, 13.817202], [10.226768, 4.489356, 14.092856], [6.989336, -0.709655, 14.14512], [1.103143, 0.912975, 14.040825], [2.252993, 5.059284, 11.879715], [4.44282, 3.344873, 11.953809], [6.648802, 1.674434, 12.252684], [8.811702, 0.045825, 12.053181], [8.280831, 3.886057, 12.013716], [6.886861, -0.200988, 10.08049], [0.798855, 0.891508, 10.033588], [8.5223, 1.969993, 10.076426], [2.472, 3.078277, 10.033464], [10.192475, 4.210677, 10.018676], [8.780004, 0.05725, 8.13893], [2.751111, 1.156025, 8.107698], [2.189441, 5.059992, 8.113773], [4.429032, 3.347199, 8.09553], [6.583667, 1.717036, 8.062916], [2.415473, 3.140637, 6.268155], [10.095565, 4.25996, 6.032676], [6.858521, -0.270111, 6.142609], [0.88395, 0.959391, 6.136865], [8.544503, 1.923016, 6.195365], [2.737694, 0.322992, 16.237966], [8.332911, 5.789266, 16.346044], [5.506075, 0.174297, 16.317665], [5.439205, 3.011511, 16.345605], [5.57413, 5.773484, 16.149499], [4.136018, 1.618217, 18.281733], [6.933193, -1.118798, 18.26507], [4.163773, 7.154353, 18.181532], [6.896704, 4.429315, 18.256251], [4.117445, -1.131548, 18.227614], [5.548593, 3.016408, 0.026428], [5.527124, 5.785649, 0.044457], [2.773784, 0.228964, 0.043019], [8.303336, 5.786352, 0.039071], [5.552465, 0.24868, 0.026742], [6.916095, 4.38879, 1.968386], [4.150659, -1.138279, 1.987677], [4.191004, 1.608139, 1.933866], [6.956485, -1.093659, 1.960063], [4.203668, 7.14377, 2.031223], [8.390202, 5.789049, 3.812304], [5.555508, 0.199801, 3.909713], [-0.011797, 0.193382, 3.877042], [5.664309, 5.74454, 4.055045], [2.771837, 0.349709, 3.947776], [3.01827, -0.935754, 13.941718], [7.88582, 5.80383, 13.83988], [4.464348, 1.342336, 14.119016], [3.971955, 5.352143, 13.950054], [6.194249, 3.868699, 13.968876], [4.990068, -0.478095, 12.032353], [7.180333, -2.178901, 11.951137], [3.830533, 7.274859, 11.991755], [6.01359, 5.598048, 11.905969], [2.770736, 1.128287, 11.949373], [4.133676, 5.318347, 9.996815], [6.355555, 3.609211, 10.061447], [3.017259, -0.75188, 10.019658], [7.987747, 5.866113, 10.043606], [4.723054, 1.427851, 10.06563], [6.037353, 5.583018, 8.13446], [8.265928, 3.90022, 8.112521], [4.96568, -0.446537, 8.107024], [7.158831, -2.158965, 8.092206], [3.800459, 7.26261, 8.049839], [7.927136, 5.907441, 6.260709], [4.578587, 1.490205, 6.024446], [4.09581, 5.261051, 6.160716], [6.415911, 3.712381, 6.135281], [3.006474, -0.830399, 6.202303], [6.827922, 1.641201, 14.788641]]}}], "run_times": ["r²SCAN equation of state in the DFT code (1 atoms): 6 s on 16 vCPUs (AMD EPYC).", "vibrations with the learned potential PET-OMat (108 atoms): 68 s on 16 vCPUs (Intel Xeon).", "search for sites, and vibrations, with the learned potential PET-OMat, 4 runs (88 to 108 atoms): 110 to 306 s each on 16 vCPUs (AMD EPYC).", "r²SCAN relaxation, 15 runs (88 to 108 atoms): 31 to 825 s each on 16 vCPUs (AMD EPYC, Intel Xeon).", "search for the boundary's structure with the learned potential PET-OMat, 3 runs (88 to 100 atoms): 54 to 67 s each on 16 vCPUs (AMD EPYC, Intel Xeon)."]}